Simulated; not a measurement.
{"material": "Al in Cu at 850 K", "family": "solutes at the grain boundaries of a chip's metals", "design": {"metal": "Cu", "solute": "Al", "kelvin": 850}, "subject": "A solute's segregation to high-angle grain boundaries of a metal", "method": "The DFT code: r²SCAN with PAW at 420 eV and Gaussian smearing of 0.2 eV, extrapolated to none, with spin where the host is Ni, and a starting spin on solutes that may keep one. One solute lies in a cube of 108 atoms, or at one of three high-angle boundaries in a periodic bicrystal of 88 to 100. The learned potential PET-OMat (or PET-MAD, for O and F in Ni) picks up to four sites at each, and DFT relaxes them. The boundaries' widths, the harmonic vibrations and the thermal expansion come from such a potential. White and Coghlan's isotherm combines the sites. Each energy is corrected, from DFT's stress, for the strain that the cell would release if the grain could swell or the boundary widen. The boundary's stiffness is the potential's.", "check_against_measurements": {"summary": "Fourteen pairs, eleven in Cu or Ni and one each in Al, Pt and Nb, were compared with tracer diffusion, Auger spectra, microanalysis and boundary energies (among them Divinski and co-workers' on Ag, Bi, Ge and Ni in Cu), whose methods can differ by 0.3 eV, and by 0.9 for Fe in Cu. The change between two solutes, which was tested only in Cu and Ni, was 0.28 eV off, against 0.46 for predicting no change (in Cu alone, 0.27 against 0.34), with 17 of 18 large changes in the right direction, and our values were on average 0.2 eV too strong, and up to 0.5, or 0.7 for Co in Nb, a metal that isn't offered because one of our boundaries in it is unsound. The measured values were about 0.6 of ours, so the error grows with the strength, and none stronger than −1.1 eV was checked outside Fe. In Fe, which isn't offered, ten pairs did worse than predicting no change (0.55 against 0.35). Six more pairs, whose measurements are probably only bounds, came out 0.2 to 0.7 eV stronger than those, and nothing checks a solute in Ag, the deepest site or the added volume. The clean boundaries' energies, which the reports print, failed a check against hot metals (0.92 J/m² in Cu, against 0.63).", "properties": {"free energy of segregation to the boundaries": {"bar": "missed, with an error in a change of 0.28 eV on the fourteen pairs that we picked after seeing the measurements and before calculating, which is just at the bar and beats the 0.46 of predicting no change, and of 0.47 eV, with 12 of 18 large changes in the right direction, under the rules as first written, where predicting no change gives 0.39", "least_change_taken_as_resolved": "0.55 eV"}}, "failed": {"a clean boundary's energy": "an error in a change of 0.60 in the logarithm, against a bar of 0.30 and 0.50 for predicting no change"}}, "limits": "Three ordered boundaries stand for a polycrystal's. The sites fill independently, so solutes neither attract nor repel one another, beyond their own images 7 to 10 Å away. Whether the solute would dissolve or precipitate isn't tested. A site is set aside if the boundary rebuilds around it and stays so without the solute. In the small cell one grain can slide about 1 Å towards a solute. Such sites are kept, and their number is rough. A solute with no preference comes out near −0.05 eV, since the sites that are counted can make several monolayers. A solute with spin starts from one state in each cell, and no lower one is sought. In test cells of non-magnetic metals, of which only Cu's had a grain boundary, other starts lowered none by more than 0.13 eV, except Co in Au (0.7 eV).", "values": [{"property": "volume that one dissolved atom adds", "value": 2.638, "unit": "Å³"}, {"property": "free energy of segregation to the boundaries", "value": -0.149, "unit": "eV"}, {"property": "segregation energy at the deepest site that was calculated", "value": -0.232, "unit": "eV"}], "free_energy_of_segregation_eV_by_kelvin": {"400": -0.132, "500": -0.134, "600": -0.137, "700": -0.141, "800": -0.146, "900": -0.152}, "report": "Cu is fcc here, with a = 3.577 Å and a bulk modulus of 163 GPa.\nIn the grain, Al (in place of one Cu, 12 neighbours at 2.54 Å and the next at 3.58) changes the volume by +2.64 Å³, or +23% of one Cu atom's. The learned potential PET-OMat relaxed that cell, and r²SCAN's forces on it were too small to ask for a further step.\nThe energy to move one Al from the grain to each site, without vibrations, so that a negative one attracts it. The learned potential PET-OMat picked and first relaxed these sites, and r²SCAN in the DFT code relaxed them further wherever its forces asked for that. A site's number names a place in that clean boundary, and is the same for every solute in this metal. Its count can take in other sites that are nearly alike.\n  Σ5(210) tilt, clean 1.04 J/m² at 0 K:\n    -0.23 eV, counted as 7.0 sites/nm² (in place of one Cu, 0.0 Å from site 3, 12 neighbours at 2.62–2.73 Å and the next at 3.52)\n    -0.14 eV, counted as 14.0 sites/nm² (in place of one Cu, 0.1 Å from site 2, 11 neighbours at 2.47–2.70 Å and the next at 3.26)\n    -0.09 eV, counted as 14.0 sites/nm² (in place of one Cu, 0.0 Å from site 1, with like sites only 2.27 Å apart, 10 neighbours at 2.29–2.66 Å and the next at 3.47)\n    +0.23 eV, counted as 7.0 sites/nm² (interstitial, 11 neighbours at 2.29–2.96 Å and the next at 3.52)\n  Σ9(221) tilt, clean 0.86 J/m² at 0 K:\n    -0.05 eV, counted as 10.4 sites/nm² (in place of one Cu, 0.0 Å from site 5, with like sites only 2.53 Å apart, 11 neighbours at 2.50–2.62 Å and the next at 3.04)\n    +0.01 eV, counted as 10.4 sites/nm² (in place of one Cu, 0.1 Å from site 4, with like sites only 2.53 Å apart, 11 neighbours at 2.39–2.88 Å and the next at 3.44)\n    +0.03 eV, counted as 10.4 sites/nm² (in place of one Cu, 0.0 Å from site 8, with like sites only 2.53 Å apart, 11 neighbours at 2.48–2.59 Å and the next at 3.51)\n  Σ5(100) twist, clean 0.87 J/m² at 0 K:\n    -0.13 eV, counted as 6.3 sites/nm² (in place of one Cu, 0.0 Å from site 2, 12 neighbours at 2.63–2.64 Å and the next at 3.51)\n    -0.07 eV, counted as 31.3 sites/nm² (in place of one Cu, 0.0 Å from site 3, with like sites only 2.49 Å apart, 12 neighbours at 2.49–2.64 Å and the next at 3.52)\n    -0.03 eV, counted as 25.0 sites/nm² (in place of one Cu, 0.1 Å from site 1, with like sites only 2.35 Å apart, 10 neighbours at 2.38–2.67 Å and the next at 3.06)\nTo the three boundaries together, at 850 K and a quarter of a monolayer, the free energy of segregation is -0.15 eV. It would be -0.16 without the vibrations and thermal expansion, which are the learned potential's, on the structures that it relaxed.", "cells": [{"cell": "clean grain", "dft_version": "0.2.0", "k_mesh": [6, 6, 6], "energy_eV": -716173.368090774, "stress_GPa": [[-0.0239, 0.0, -0.0], [0.0, -0.0239, -0.0], [-0.0, -0.0, -0.0239]], "total_site_moment_bohr_magnetons": 0.0, "start_made_by": "the ideal lattice", "start_angstrom": {"symbols": ["Cu", "Cu", "Cu", "Cu", "Cu", "Cu", "Cu", "Cu", "Cu", "Cu", "Cu", "Cu", "Cu", "Cu", "Cu", "Cu", "Cu", "Cu", "Cu", "Cu", "Cu", "Cu", "Cu", "Cu", "Cu", "Cu", "Cu", "Cu", "Cu", "Cu", "Cu", "Cu", "Cu", "Cu", "Cu", "Cu", "Cu", "Cu", "Cu", "Cu", "Cu", "Cu", "Cu", "Cu", "Cu", "Cu", "Cu", "Cu", "Cu", "Cu", "Cu", "Cu", "Cu", "Cu", "Cu", "Cu", "Cu", "Cu", "Cu", "Cu", "Cu", "Cu", "Cu", "Cu", "Cu", "Cu", "Cu", "Cu", "Cu", "Cu", "Cu", "Cu", "Cu", "Cu", "Cu", "Cu", "Cu", "Cu", "Cu", "Cu", "Cu", "Cu", "Cu", "Cu", "Cu", "Cu", "Cu", "Cu", "Cu", "Cu", "Cu", "Cu", "Cu", "Cu", "Cu", "Cu", "Cu", "Cu", "Cu", "Cu", "Cu", "Cu", "Cu", "Cu", "Cu", "Cu", "Cu", "Cu"], "cell": [[10.7304, 0.0, 0.0], [0.0, 10.7304, 0.0], [0.0, 0.0, 10.7304]], "positions": [[0.0, 0.0, 0.0], [0.0, 1.7884, 1.7884], [1.7884, 0.0, 1.7884], [1.7884, 1.7884, 0.0], [0.0, 0.0, 3.5768], [0.0, 1.7884, 5.3652], [1.7884, 0.0, 5.3652], [1.7884, 1.7884, 3.5768], [0.0, 0.0, 7.1536], [0.0, 1.7884, 8.942], [1.7884, 0.0, 8.942], [1.7884, 1.7884, 7.1536], [0.0, 3.5768, 0.0], [0.0, 5.3652, 1.7884], [1.7884, 3.5768, 1.7884], [1.7884, 5.3652, 0.0], [0.0, 3.5768, 3.5768], [0.0, 5.3652, 5.3652], [1.7884, 3.5768, 5.3652], [1.7884, 5.3652, 3.5768], [0.0, 3.5768, 7.1536], [0.0, 5.3652, 8.942], [1.7884, 3.5768, 8.942], [1.7884, 5.3652, 7.1536], [0.0, 7.1536, 0.0], [0.0, 8.942, 1.7884], [1.7884, 7.1536, 1.7884], [1.7884, 8.942, 0.0], [0.0, 7.1536, 3.5768], [0.0, 8.942, 5.3652], [1.7884, 7.1536, 5.3652], [1.7884, 8.942, 3.5768], [0.0, 7.1536, 7.1536], [0.0, 8.942, 8.942], [1.7884, 7.1536, 8.942], [1.7884, 8.942, 7.1536], [3.5768, 0.0, 0.0], [3.5768, 1.7884, 1.7884], [5.3652, 0.0, 1.7884], [5.3652, 1.7884, 0.0], [3.5768, 0.0, 3.5768], [3.5768, 1.7884, 5.3652], [5.3652, 0.0, 5.3652], [5.3652, 1.7884, 3.5768], [3.5768, 0.0, 7.1536], [3.5768, 1.7884, 8.942], [5.3652, 0.0, 8.942], [5.3652, 1.7884, 7.1536], [3.5768, 3.5768, 0.0], [3.5768, 5.3652, 1.7884], [5.3652, 3.5768, 1.7884], [5.3652, 5.3652, 0.0], [3.5768, 3.5768, 3.5768], [3.5768, 5.3652, 5.3652], [5.3652, 3.5768, 5.3652], [5.3652, 5.3652, 3.5768], [3.5768, 3.5768, 7.1536], [3.5768, 5.3652, 8.942], [5.3652, 3.5768, 8.942], [5.3652, 5.3652, 7.1536], [3.5768, 7.1536, 0.0], [3.5768, 8.942, 1.7884], [5.3652, 7.1536, 1.7884], [5.3652, 8.942, 0.0], [3.5768, 7.1536, 3.5768], [3.5768, 8.942, 5.3652], [5.3652, 7.1536, 5.3652], [5.3652, 8.942, 3.5768], [3.5768, 7.1536, 7.1536], [3.5768, 8.942, 8.942], [5.3652, 7.1536, 8.942], [5.3652, 8.942, 7.1536], [7.1536, 0.0, 0.0], [7.1536, 1.7884, 1.7884], [8.942, 0.0, 1.7884], [8.942, 1.7884, 0.0], [7.1536, 0.0, 3.5768], [7.1536, 1.7884, 5.3652], [8.942, 0.0, 5.3652], [8.942, 1.7884, 3.5768], [7.1536, 0.0, 7.1536], [7.1536, 1.7884, 8.942], [8.942, 0.0, 8.942], [8.942, 1.7884, 7.1536], [7.1536, 3.5768, 0.0], [7.1536, 5.3652, 1.7884], [8.942, 3.5768, 1.7884], [8.942, 5.3652, 0.0], [7.1536, 3.5768, 3.5768], [7.1536, 5.3652, 5.3652], [8.942, 3.5768, 5.3652], [8.942, 5.3652, 3.5768], [7.1536, 3.5768, 7.1536], [7.1536, 5.3652, 8.942], [8.942, 3.5768, 8.942], [8.942, 5.3652, 7.1536], [7.1536, 7.1536, 0.0], [7.1536, 8.942, 1.7884], [8.942, 7.1536, 1.7884], [8.942, 8.942, 0.0], [7.1536, 7.1536, 3.5768], [7.1536, 8.942, 5.3652], [8.942, 7.1536, 5.3652], [8.942, 8.942, 3.5768], [7.1536, 7.1536, 7.1536], [7.1536, 8.942, 8.942], [8.942, 7.1536, 8.942], [8.942, 8.942, 7.1536]]}, "relaxed_by_dft_angstrom": {"symbols": ["Cu", "Cu", "Cu", "Cu", "Cu", "Cu", "Cu", "Cu", "Cu", "Cu", "Cu", "Cu", "Cu", "Cu", "Cu", "Cu", "Cu", "Cu", "Cu", "Cu", "Cu", "Cu", "Cu", "Cu", "Cu", "Cu", "Cu", "Cu", "Cu", "Cu", "Cu", "Cu", "Cu", "Cu", "Cu", "Cu", "Cu", "Cu", "Cu", "Cu", "Cu", "Cu", "Cu", "Cu", "Cu", "Cu", "Cu", "Cu", "Cu", "Cu", "Cu", "Cu", "Cu", "Cu", "Cu", "Cu", "Cu", "Cu", "Cu", "Cu", "Cu", "Cu", "Cu", "Cu", "Cu", "Cu", "Cu", "Cu", "Cu", "Cu", "Cu", "Cu", "Cu", "Cu", "Cu", "Cu", "Cu", "Cu", "Cu", "Cu", "Cu", "Cu", "Cu", "Cu", "Cu", "Cu", "Cu", "Cu", "Cu", "Cu", "Cu", "Cu", "Cu", "Cu", "Cu", "Cu", "Cu", "Cu", "Cu", "Cu", "Cu", "Cu", "Cu", "Cu", "Cu", "Cu", "Cu", "Cu"], "cell": [[10.7304, 0.0, 0.0], [0.0, 10.7304, 0.0], [0.0, 0.0, 10.7304]], "positions": [[-0.0, -0.0, -0.0], [-0.0, 1.7884, 1.7884], [1.7884, -0.0, 1.7884], [1.7884, 1.7884, -0.0], [-0.0, -0.0, 3.5768], [-0.0, 1.7884, 5.3652], [1.7884, -0.0, 5.3652], [1.7884, 1.7884, 3.5768], [-0.0, -0.0, 7.1536], [-0.0, 1.7884, 8.942], [1.7884, -0.0, 8.942], [1.7884, 1.7884, 7.1536], [-0.0, 3.5768, -0.0], [-0.0, 5.3652, 1.7884], [1.7884, 3.5768, 1.7884], [1.7884, 5.3652, -0.0], [-0.0, 3.5768, 3.5768], [-0.0, 5.3652, 5.3652], [1.7884, 3.5768, 5.3652], [1.7884, 5.3652, 3.5768], [-0.0, 3.5768, 7.1536], [-0.0, 5.3652, 8.942], [1.7884, 3.5768, 8.942], [1.7884, 5.3652, 7.1536], [-0.0, 7.1536, -0.0], [-0.0, 8.942, 1.7884], [1.7884, 7.1536, 1.7884], [1.7884, 8.942, -0.0], [-0.0, 7.1536, 3.5768], [-0.0, 8.942, 5.3652], [1.7884, 7.1536, 5.3652], [1.7884, 8.942, 3.5768], [-0.0, 7.1536, 7.1536], [-0.0, 8.942, 8.942], [1.7884, 7.1536, 8.942], [1.7884, 8.942, 7.1536], [3.5768, -0.0, -0.0], [3.5768, 1.7884, 1.7884], [5.3652, -0.0, 1.7884], [5.3652, 1.7884, -0.0], [3.5768, -0.0, 3.5768], [3.5768, 1.7884, 5.3652], [5.3652, -0.0, 5.3652], [5.3652, 1.7884, 3.5768], [3.5768, -0.0, 7.1536], [3.5768, 1.7884, 8.942], [5.3652, -0.0, 8.942], [5.3652, 1.7884, 7.1536], [3.5768, 3.5768, -0.0], [3.5768, 5.3652, 1.7884], [5.3652, 3.5768, 1.7884], [5.3652, 5.3652, -0.0], [3.5768, 3.5768, 3.5768], [3.5768, 5.3652, 5.3652], [5.3652, 3.5768, 5.3652], [5.3652, 5.3652, 3.5768], [3.5768, 3.5768, 7.1536], [3.5768, 5.3652, 8.942], [5.3652, 3.5768, 8.942], [5.3652, 5.3652, 7.1536], [3.5768, 7.1536, -0.0], [3.5768, 8.942, 1.7884], [5.3652, 7.1536, 1.7884], [5.3652, 8.942, -0.0], [3.5768, 7.1536, 3.5768], [3.5768, 8.942, 5.3652], [5.3652, 7.1536, 5.3652], [5.3652, 8.942, 3.5768], [3.5768, 7.1536, 7.1536], [3.5768, 8.942, 8.942], [5.3652, 7.1536, 8.942], [5.3652, 8.942, 7.1536], [7.1536, -0.0, -0.0], [7.1536, 1.7884, 1.7884], [8.942, -0.0, 1.7884], [8.942, 1.7884, -0.0], [7.1536, -0.0, 3.5768], [7.1536, 1.7884, 5.3652], [8.942, -0.0, 5.3652], [8.942, 1.7884, 3.5768], [7.1536, -0.0, 7.1536], [7.1536, 1.7884, 8.942], [8.942, -0.0, 8.942], [8.942, 1.7884, 7.1536], [7.1536, 3.5768, -0.0], [7.1536, 5.3652, 1.7884], [8.942, 3.5768, 1.7884], [8.942, 5.3652, -0.0], [7.1536, 3.5768, 3.5768], [7.1536, 5.3652, 5.3652], [8.942, 3.5768, 5.3652], [8.942, 5.3652, 3.5768], [7.1536, 3.5768, 7.1536], [7.1536, 5.3652, 8.942], [8.942, 3.5768, 8.942], [8.942, 5.3652, 7.1536], [7.1536, 7.1536, -0.0], [7.1536, 8.942, 1.7884], [8.942, 7.1536, 1.7884], [8.942, 8.942, -0.0], [7.1536, 7.1536, 3.5768], [7.1536, 8.942, 5.3652], [8.942, 7.1536, 5.3652], [8.942, 8.942, 3.5768], [7.1536, 7.1536, 7.1536], [7.1536, 8.942, 8.942], [8.942, 7.1536, 8.942], [8.942, 8.942, 7.1536]]}}, {"cell": "grain with one Al", "site": "in place of one Cu, 12 neighbours at 2.54 Å and the next at 3.58", "energy_from_the_grain_eV": 0.0, "k_mesh": [6, 6, 6], "energy_eV": -710083.2864869009, "stress_GPa": [[-0.3723, -0.0, 0.0], [-0.0, -0.3723, -0.0], [0.0, -0.0, -0.3723]], "total_site_moment_bohr_magnetons": 0.0, "start_made_by": "relaxation in the learned potential PET-OMat", "start_angstrom": {"symbols": ["Al", "Cu", "Cu", "Cu", "Cu", "Cu", "Cu", "Cu", "Cu", "Cu", "Cu", "Cu", "Cu", "Cu", "Cu", "Cu", "Cu", "Cu", "Cu", "Cu", "Cu", "Cu", "Cu", "Cu", "Cu", "Cu", "Cu", "Cu", "Cu", "Cu", "Cu", "Cu", "Cu", "Cu", "Cu", "Cu", "Cu", "Cu", "Cu", "Cu", "Cu", "Cu", "Cu", "Cu", "Cu", "Cu", "Cu", "Cu", "Cu", "Cu", "Cu", "Cu", "Cu", "Cu", "Cu", "Cu", "Cu", "Cu", "Cu", "Cu", "Cu", "Cu", "Cu", "Cu", "Cu", "Cu", "Cu", "Cu", "Cu", "Cu", "Cu", "Cu", "Cu", "Cu", "Cu", "Cu", "Cu", "Cu", "Cu", "Cu", "Cu", "Cu", "Cu", "Cu", "Cu", "Cu", "Cu", "Cu", "Cu", "Cu", "Cu", "Cu", "Cu", "Cu", "Cu", "Cu", "Cu", "Cu", "Cu", "Cu", "Cu", "Cu", "Cu", "Cu", "Cu", "Cu", "Cu", "Cu"], "cell": [[10.7304, 0.0, 0.0], [0.0, 10.7304, 0.0], [0.0, 0.0, 10.7304]], "positions": [[0.001142, 0.002503, 0.005775], [0.001142, 1.799302, 1.802574], [1.797941, 0.002503, 1.802574], [1.797941, 1.799302, 0.005775], [0.001142, 0.002503, 3.58985], [0.001142, 1.793054, 5.370975], [1.791692, 0.002503, 5.370975], [1.792711, 1.794072, 3.586628], [0.001142, 0.002503, 7.1521], [0.001142, 1.799302, 8.939376], [1.797941, 0.002503, 8.939376], [1.792711, 1.794072, 7.155322], [0.001142, 3.586578, 0.005775], [0.001142, 5.367703, 1.796326], [1.792711, 3.583356, 1.797344], [1.791692, 5.367703, 0.005775], [0.001142, 3.582919, 3.586191], [0.001142, 5.367703, 5.370975], [1.790949, 3.581197, 5.370975], [1.790949, 5.367703, 3.584469], [0.001142, 3.582919, 7.155759], [0.001142, 5.367703, 8.945624], [1.792711, 3.583356, 8.944606], [1.790949, 5.367703, 7.157481], [0.001142, 7.148828, 0.005775], [0.001142, 8.936104, 1.802574], [1.792711, 7.15205, 1.797344], [1.797941, 8.936104, 0.005775], [0.001142, 7.152488, 3.586191], [0.001142, 8.942352, 5.370975], [1.790949, 7.154209, 5.370975], [1.792711, 8.941334, 3.586628], [0.001142, 7.152488, 7.155759], [0.001142, 8.936104, 8.939376], [1.792711, 7.15205, 8.944606], [1.792711, 8.941334, 7.155322], [3.585216, 0.002503, 0.005775], [3.581994, 1.794072, 1.797344], [5.366342, 0.002503, 1.796326], [5.366342, 1.793054, 0.005775], [3.581557, 0.002503, 3.586191], [3.579836, 1.792311, 5.370975], [5.366342, 0.002503, 5.370975], [5.366342, 1.792311, 3.584469], [3.581557, 0.002503, 7.155759], [3.581994, 1.794072, 8.944606], [5.366342, 0.002503, 8.945624], [5.366342, 1.792311, 7.157481], [3.581557, 3.582919, 0.005775], [3.579836, 5.367703, 1.795583], [5.366342, 3.581197, 1.795583], [5.366342, 5.367703, 0.005775], [3.5798, 3.581161, 3.584433], [3.579104, 5.367703, 5.370975], [5.366342, 3.580465, 5.370975], [5.366342, 5.367703, 3.583737], [3.5798, 3.581161, 7.157517], [3.579836, 5.367703, 8.946367], [5.366342, 3.581197, 8.946367], [5.366342, 5.367703, 7.158213], [3.581557, 7.152488, 0.005775], [3.581994, 8.941334, 1.797344], [5.366342, 7.154209, 1.795583], [5.366342, 8.942352, 0.005775], [3.5798, 7.154245, 3.584433], [3.579836, 8.943095, 5.370975], [5.366342, 7.154941, 5.370975], [5.366342, 8.943095, 3.584469], [3.5798, 7.154245, 7.157517], [3.581994, 8.941334, 8.944606], [5.366342, 7.154209, 8.946367], [5.366342, 8.943095, 7.157481], [7.147467, 0.002503, 0.005775], [7.150689, 1.794072, 1.797344], [8.934743, 0.002503, 1.802574], [8.934743, 1.799302, 0.005775], [7.151126, 0.002503, 3.586191], [7.152847, 1.792311, 5.370975], [8.940991, 0.002503, 5.370975], [8.939972, 1.794072, 3.586628], [7.151126, 0.002503, 7.155759], [7.150689, 1.794072, 8.944606], [8.934743, 0.002503, 8.939376], [8.939972, 1.794072, 7.155322], [7.151126, 3.582919, 0.005775], [7.152847, 5.367703, 1.795583], [8.939972, 3.583356, 1.797344], [8.940991, 5.367703, 0.005775], [7.152884, 3.581161, 3.584433], [7.15358, 5.367703, 5.370975], [8.941734, 3.581197, 5.370975], [8.941734, 5.367703, 3.584469], [7.152884, 3.581161, 7.157517], [7.152847, 5.367703, 8.946367], [8.939972, 3.583356, 8.944606], [8.941734, 5.367703, 7.157481], [7.151126, 7.152488, 0.005775], [7.150689, 8.941334, 1.797344], [8.939972, 7.15205, 1.797344], [8.934743, 8.936104, 0.005775], [7.152884, 7.154245, 3.584433], [7.152847, 8.943095, 5.370975], [8.941734, 7.154209, 5.370975], [8.939972, 8.941334, 3.586628], [7.152884, 7.154245, 7.157517], [7.150689, 8.941334, 8.944606], [8.939972, 7.15205, 8.944606], [8.939972, 8.941334, 7.155322]]}, "relaxed_by_dft_angstrom": {"symbols": ["Al", "Cu", "Cu", "Cu", "Cu", "Cu", "Cu", "Cu", "Cu", "Cu", "Cu", "Cu", "Cu", "Cu", "Cu", "Cu", "Cu", "Cu", "Cu", "Cu", "Cu", "Cu", "Cu", "Cu", "Cu", "Cu", "Cu", "Cu", "Cu", "Cu", "Cu", "Cu", "Cu", "Cu", "Cu", "Cu", "Cu", "Cu", "Cu", "Cu", "Cu", "Cu", "Cu", "Cu", "Cu", "Cu", "Cu", "Cu", "Cu", "Cu", "Cu", "Cu", "Cu", "Cu", "Cu", "Cu", "Cu", "Cu", "Cu", "Cu", "Cu", "Cu", "Cu", "Cu", "Cu", "Cu", "Cu", "Cu", "Cu", "Cu", "Cu", "Cu", "Cu", "Cu", "Cu", "Cu", "Cu", "Cu", "Cu", "Cu", "Cu", "Cu", "Cu", "Cu", "Cu", "Cu", "Cu", "Cu", "Cu", "Cu", "Cu", "Cu", "Cu", "Cu", "Cu", "Cu", "Cu", "Cu", "Cu", "Cu", "Cu", "Cu", "Cu", "Cu", "Cu", "Cu", "Cu", "Cu"], "cell": [[10.7304, 0.0, 0.0], [0.0, 10.7304, 0.0], [0.0, 0.0, 10.7304]], "positions": [[0.001142, 0.002503, 0.005775], [0.001142, 1.799302, 1.802574], [1.797941, 0.002503, 1.802574], [1.797941, 1.799302, 0.005775], [0.001142, 0.002503, 3.58985], [0.001142, 1.793054, 5.370975], [1.791693, 0.002503, 5.370975], [1.792711, 1.794072, 3.586628], [0.001142, 0.002503, 7.1521], [0.001142, 1.799302, 8.939376], [1.797941, 0.002503, 8.939376], [1.792711, 1.794072, 7.155322], [0.001142, 3.586578, 0.005775], [0.001142, 5.367703, 1.796326], [1.792711, 3.583356, 1.797344], [1.791693, 5.367703, 0.005775], [0.001142, 3.582919, 3.586191], [0.001142, 5.367703, 5.370975], [1.79095, 3.581197, 5.370975], [1.79095, 5.367703, 3.584469], [0.001142, 3.582919, 7.155759], [0.001142, 5.367703, 8.945624], [1.792711, 3.583356, 8.944606], [1.79095, 5.367703, 7.157481], [0.001142, 7.148828, 0.005775], [0.001142, 8.936104, 1.802574], [1.792711, 7.15205, 1.797344], [1.797941, 8.936104, 0.005775], [0.001142, 7.152487, 3.586191], [0.001142, 8.942352, 5.370975], [1.79095, 7.154209, 5.370975], [1.792711, 8.941334, 3.586628], [0.001142, 7.152487, 7.155759], [0.001142, 8.936104, 8.939376], [1.792711, 7.15205, 8.944606], [1.792711, 8.941334, 7.155322], [3.585217, 0.002503, 0.005775], [3.581995, 1.794072, 1.797344], [5.366342, 0.002503, 1.796326], [5.366342, 1.793054, 0.005775], [3.581557, 0.002503, 3.586191], [3.579836, 1.792311, 5.370975], [5.366342, 0.002503, 5.370975], [5.366342, 1.792311, 3.584469], [3.581557, 0.002503, 7.155759], [3.581995, 1.794072, 8.944606], [5.366342, 0.002503, 8.945624], [5.366342, 1.792311, 7.157481], [3.581557, 3.582919, 0.005775], [3.579836, 5.367703, 1.795583], [5.366342, 3.581197, 1.795583], [5.366342, 5.367703, 0.005775], [3.5798, 3.581161, 3.584433], [3.579104, 5.367703, 5.370975], [5.366342, 3.580465, 5.370975], [5.366342, 5.367703, 3.583737], [3.5798, 3.581161, 7.157517], [3.579836, 5.367703, 8.946367], [5.366342, 3.581197, 8.946367], [5.366342, 5.367703, 7.158213], [3.581557, 7.152487, 0.005775], [3.581995, 8.941334, 1.797344], [5.366342, 7.154209, 1.795583], [5.366342, 8.942352, 0.005775], [3.5798, 7.154245, 3.584433], [3.579836, 8.943095, 5.370975], [5.366342, 7.154941, 5.370975], [5.366342, 8.943095, 3.584469], [3.5798, 7.154245, 7.157517], [3.581995, 8.941334, 8.944606], [5.366342, 7.154209, 8.946367], [5.366342, 8.943095, 7.157481], [7.147467, 0.002503, 0.005775], [7.150689, 1.794072, 1.797344], [8.934743, 0.002503, 1.802574], [8.934743, 1.799302, 0.005775], [7.151126, 0.002503, 3.586191], [7.152848, 1.792311, 5.370975], [8.940991, 0.002503, 5.370975], [8.939973, 1.794072, 3.586628], [7.151126, 0.002503, 7.155759], [7.150689, 1.794072, 8.944606], [8.934743, 0.002503, 8.939376], [8.939973, 1.794072, 7.155322], [7.151126, 3.582919, 0.005775], [7.152848, 5.367703, 1.795583], [8.939973, 3.583356, 1.797344], [8.940991, 5.367703, 0.005775], [7.152884, 3.581161, 3.584433], [7.15358, 5.367703, 5.370975], [8.941734, 3.581197, 5.370975], [8.941734, 5.367703, 3.584469], [7.152884, 3.581161, 7.157517], [7.152848, 5.367703, 8.946367], [8.939973, 3.583356, 8.944606], [8.941734, 5.367703, 7.157481], [7.151126, 7.152487, 0.005775], [7.150689, 8.941334, 1.797344], [8.939973, 7.15205, 1.797344], [8.934743, 8.936104, 0.005775], [7.152884, 7.154245, 3.584433], [7.152848, 8.943095, 5.370975], [8.941734, 7.154209, 5.370975], [8.939973, 8.941334, 3.586628], [7.152884, 7.154245, 7.157517], [7.150689, 8.941334, 8.944606], [8.939973, 7.15205, 8.944606], [8.939973, 8.941334, 7.155322]]}}, {"cell": "clean Σ5(210) tilt boundary", "dft_version": "0.2.0", "k_mesh": [5, 4, 2], "energy_eV": -583541.2245810655, "stress_GPa": [[1.6863, 0.0022, -0.0422], [0.0022, 2.2322, -0.0148], [-0.0422, -0.0148, 0.4077]], "total_site_moment_bohr_magnetons": 0.0, "start_made_by": "relaxation in the learned potential PET-OMat", "start_angstrom": {"symbols": ["Cu", "Cu", "Cu", "Cu", "Cu", "Cu", "Cu", "Cu", "Cu", "Cu", "Cu", "Cu", "Cu", "Cu", "Cu", "Cu", "Cu", "Cu", "Cu", "Cu", "Cu", "Cu", "Cu", "Cu", "Cu", "Cu", "Cu", "Cu", "Cu", "Cu", "Cu", "Cu", "Cu", "Cu", "Cu", "Cu", "Cu", "Cu", "Cu", "Cu", "Cu", "Cu", "Cu", "Cu", "Cu", "Cu", "Cu", "Cu", "Cu", "Cu", "Cu", "Cu", "Cu", "Cu", "Cu", "Cu", "Cu", "Cu", "Cu", "Cu", "Cu", "Cu", "Cu", "Cu", "Cu", "Cu", "Cu", "Cu", "Cu", "Cu", "Cu", "Cu", "Cu", "Cu", "Cu", "Cu", "Cu", "Cu", "Cu", "Cu", "Cu", "Cu", "Cu", "Cu", "Cu", "Cu", "Cu", "Cu"], "cell": [[7.1536, 0.0, 0.0], [0.0, 7.997968, -0.0], [1.758593, 0.866447, 18.300013]], "positions": [[3.562939, 0.94351, 14.136372], [5.345896, 2.512504, 15.267033], [3.558247, 4.099285, 15.811182], [3.557075, 1.659672, 16.693875], [5.344671, 3.305756, 17.542357], [7.162472, 0.019972, 0.011272], [1.796867, 1.599619, 0.7802], [3.584463, 3.245703, 1.628682], [3.583291, 0.806091, 2.511375], [1.795642, 2.392871, 3.055524], [1.790199, 7.960849, 4.186185], [5.35631, 2.478692, 12.999108], [3.5673, 4.066663, 12.468196], [3.568505, 1.630725, 11.571535], [5.35801, 3.269943, 10.727348], [1.781552, 0.850951, 9.980081], [3.570769, 2.452688, 9.161279], [5.359986, 4.054424, 8.342476], [1.783528, 1.635432, 7.595209], [3.573033, 3.27465, 6.751022], [3.574239, 0.838712, 5.854361], [1.785228, 2.426683, 5.32345], [5.351339, 4.942494, 14.136372], [7.134296, 6.511488, 15.267033], [5.346647, 8.098268, 15.811182], [5.345475, 5.658656, 16.693875], [7.133071, 7.30474, 17.542357], [1.797272, 4.018956, 0.011272], [3.585267, 5.598603, 0.7802], [5.372863, 7.244687, 1.628682], [5.371691, 4.805074, 2.511375], [3.584042, 6.391855, 3.055524], [3.578599, 3.961865, 4.186185], [7.14471, 6.477676, 12.999108], [5.3557, 8.065647, 12.468196], [5.356905, 5.629709, 11.571535], [7.14641, 7.268927, 10.727348], [3.569952, 4.849935, 9.980081], [5.359169, 6.451671, 9.161279], [7.148386, 8.053408, 8.342476], [3.571928, 5.634416, 7.595209], [5.361433, 7.273634, 6.751022], [5.362639, 4.837696, 5.854361], [3.573628, 6.425667, 5.32345], [7.139739, 0.94351, 14.136372], [1.769096, 2.512504, 15.267033], [7.135047, 4.099285, 15.811182], [7.133875, 1.659672, 16.693875], [1.767871, 3.305756, 17.542357], [3.585672, 0.019972, 0.011272], [5.373667, 1.599619, 0.7802], [7.161263, 3.245703, 1.628682], [7.160091, 0.806091, 2.511375], [5.372442, 2.392871, 3.055524], [5.366999, 7.960849, 4.186185], [1.77951, 2.478692, 12.999108], [7.1441, 4.066663, 12.468196], [7.145305, 1.630725, 11.571535], [1.78121, 3.269943, 10.727348], [5.358352, 0.850951, 9.980081], [7.147569, 2.452688, 9.161279], [1.783186, 4.054424, 8.342476], [5.360328, 1.635432, 7.595209], [7.149833, 3.27465, 6.751022], [7.151039, 0.838712, 5.854361], [5.362028, 2.426683, 5.32345], [1.774539, 4.942494, 14.136372], [3.557496, 6.511488, 15.267033], [1.769847, 8.098268, 15.811182], [1.768675, 5.658656, 16.693875], [3.556271, 7.30474, 17.542357], [5.374072, 4.018956, 0.011272], [7.162067, 5.598603, 0.7802], [1.796063, 7.244687, 1.628682], [1.794891, 4.805074, 2.511375], [7.160842, 6.391855, 3.055524], [7.155399, 3.961865, 4.186185], [3.56791, 6.477676, 12.999108], [1.7789, 8.065647, 12.468196], [1.780105, 5.629709, 11.571535], [3.56961, 7.268927, 10.727348], [7.146752, 4.849935, 9.980081], [1.782369, 6.451671, 9.161279], [3.571586, 8.053408, 8.342476], [7.148728, 5.634416, 7.595209], [1.784633, 7.273634, 6.751022], [1.785839, 4.837696, 5.854361], [7.150428, 6.425667, 5.32345]]}, "relaxed_by_dft_angstrom": {"symbols": ["Cu", "Cu", "Cu", "Cu", "Cu", "Cu", "Cu", "Cu", "Cu", "Cu", "Cu", "Cu", "Cu", "Cu", "Cu", "Cu", "Cu", "Cu", "Cu", "Cu", "Cu", "Cu", "Cu", "Cu", "Cu", "Cu", "Cu", "Cu", "Cu", "Cu", "Cu", "Cu", "Cu", "Cu", "Cu", "Cu", "Cu", "Cu", "Cu", "Cu", "Cu", "Cu", "Cu", "Cu", "Cu", "Cu", "Cu", "Cu", "Cu", "Cu", "Cu", "Cu", "Cu", "Cu", "Cu", "Cu", "Cu", "Cu", "Cu", "Cu", "Cu", "Cu", "Cu", "Cu", "Cu", "Cu", "Cu", "Cu", "Cu", "Cu", "Cu", "Cu", "Cu", "Cu", "Cu", "Cu", "Cu", "Cu", "Cu", "Cu", "Cu", "Cu", "Cu", "Cu", "Cu", "Cu", "Cu", "Cu"], "cell": [[7.1536, 0.0, 0.0], [0.0, 7.997968, 0.0], [1.758593, 0.866447, 18.300013]], "positions": [[3.562939, 0.94351, 14.136372], [5.345896, 2.512504, 15.267033], [3.558247, 4.099284, 15.811182], [3.557075, 1.659672, 16.693875], [5.344671, 3.305756, 17.542357], [7.162473, 0.019972, 0.011272], [1.796867, 1.599619, 0.7802], [3.584463, 3.245703, 1.628682], [3.583291, 0.806091, 2.511375], [1.795642, 2.392871, 3.055524], [1.790199, 7.960849, 4.186185], [5.35631, 2.478692, 12.999108], [3.5673, 4.066663, 12.468196], [3.568505, 1.630725, 11.571535], [5.35801, 3.269943, 10.727348], [1.781552, 0.850951, 9.980081], [3.570769, 2.452687, 9.161279], [5.359986, 4.054424, 8.342476], [1.783528, 1.635432, 7.595209], [3.573033, 3.27465, 6.751022], [3.574239, 0.838712, 5.854361], [1.785228, 2.426683, 5.32345], [5.351339, 4.942494, 14.136372], [7.134296, 6.511488, 15.267033], [5.346647, 8.098268, 15.811182], [5.345475, 5.658656, 16.693875], [7.133071, 7.30474, 17.542357], [1.797273, 4.018956, 0.011272], [3.585267, 5.598603, 0.7802], [5.372863, 7.244687, 1.628682], [5.371691, 4.805075, 2.511375], [3.584042, 6.391855, 3.055524], [3.578599, 3.961865, 4.186185], [7.14471, 6.477676, 12.999108], [5.3557, 8.065647, 12.468196], [5.356905, 5.629709, 11.571535], [7.14641, 7.268927, 10.727348], [3.569952, 4.849935, 9.980081], [5.359169, 6.451672, 9.161279], [7.148386, 8.053408, 8.342476], [3.571928, 5.634416, 7.595209], [5.361433, 7.273634, 6.751022], [5.362639, 4.837696, 5.854361], [3.573628, 6.425667, 5.32345], [7.139739, 0.94351, 14.136372], [1.769096, 2.512504, 15.267033], [7.135047, 4.099284, 15.811182], [7.133875, 1.659672, 16.693875], [1.767871, 3.305756, 17.542357], [3.585673, 0.019972, 0.011272], [5.373667, 1.599619, 0.7802], [7.161263, 3.245703, 1.628682], [7.160091, 0.806091, 2.511375], [5.372442, 2.392871, 3.055524], [5.366999, 7.960849, 4.186185], [1.77951, 2.478692, 12.999108], [7.1441, 4.066663, 12.468196], [7.145305, 1.630725, 11.571535], [1.78121, 3.269943, 10.727348], [5.358352, 0.850951, 9.980081], [7.147569, 2.452687, 9.161279], [1.783186, 4.054424, 8.342476], [5.360328, 1.635432, 7.595209], [7.149833, 3.27465, 6.751022], [7.151039, 0.838712, 5.854361], [5.362028, 2.426683, 5.32345], [1.774539, 4.942494, 14.136372], [3.557496, 6.511488, 15.267033], [1.769847, 8.098268, 15.811182], [1.768675, 5.658656, 16.693875], [3.556271, 7.30474, 17.542357], [5.374073, 4.018956, 0.011272], [7.162067, 5.598603, 0.7802], [1.796063, 7.244687, 1.628682], [1.794891, 4.805075, 2.511375], [7.160842, 6.391855, 3.055524], [7.155399, 3.961865, 4.186185], [3.56791, 6.477676, 12.999108], [1.7789, 8.065647, 12.468196], [1.780105, 5.629709, 11.571535], [3.56961, 7.268927, 10.727348], [7.146752, 4.849935, 9.980081], [1.782369, 6.451672, 9.161279], [3.571586, 8.053408, 8.342476], [7.148728, 5.634416, 7.595209], [1.784633, 7.273634, 6.751022], [1.785839, 4.837696, 5.854361], [7.150428, 6.425667, 5.32345]]}}, {"cell": "Σ5(210) tilt boundary with one Al", "site": "in place of one Cu, 0.0 Å from site 3, 12 neighbours at 2.62–2.73 Å and the next at 3.52", "energy_from_the_grain_eV": -0.232, "k_mesh": [5, 4, 2], "energy_eV": -577451.3713754554, "stress_GPa": [[1.4518, 0.0053, -0.0676], [0.0053, 1.8596, 0.0135], [-0.0676, 0.0135, -0.1756]], "total_site_moment_bohr_magnetons": 0.0, "start_made_by": "relaxation in the learned potential PET-OMat", "start_angstrom": {"symbols": ["Cu", "Cu", "Cu", "Cu", "Cu", "Cu", "Cu", "Cu", "Cu", "Cu", "Cu", "Cu", "Cu", "Cu", "Cu", "Cu", "Cu", "Cu", "Cu", "Cu", "Cu", "Cu", "Cu", "Cu", "Cu", "Cu", "Cu", "Cu", "Cu", "Cu", "Cu", "Cu", "Cu", "Cu", "Cu", "Cu", "Cu", "Cu", "Cu", "Cu", "Cu", "Cu", "Cu", "Cu", "Cu", "Cu", "Cu", "Cu", "Cu", "Cu", "Cu", "Cu", "Cu", "Cu", "Cu", "Cu", "Cu", "Cu", "Cu", "Cu", "Cu", "Cu", "Cu", "Cu", "Cu", "Cu", "Cu", "Cu", "Cu", "Cu", "Cu", "Cu", "Cu", "Cu", "Cu", "Cu", "Al", "Cu", "Cu", "Cu", "Cu", "Cu", "Cu", "Cu", "Cu", "Cu", "Cu", "Cu"], "cell": [[7.1536, 0.0, 0.0], [0.0, 7.997968, 0.0], [1.758593, 0.866447, 18.300013]], "positions": [[3.56308, 0.945373, 14.141374], [5.346576, 2.507753, 15.270354], [3.559416, 4.095366, 15.806447], [3.556516, 1.658297, 16.695167], [5.345462, 3.303796, 17.538239], [7.162421, 0.021495, 0.013532], [1.797534, 1.597965, 0.778735], [3.584547, 3.240287, 1.613514], [3.583056, 0.796865, 2.505064], [1.809707, 2.386296, 3.057113], [1.794933, 7.961246, 4.191733], [5.356049, 2.485513, 13.005641], [3.56649, 4.073185, 12.47639], [3.567627, 1.636316, 11.582754], [5.358291, 3.27695, 10.739053], [1.78029, 0.858541, 9.992786], [3.570162, 2.459132, 9.179139], [5.359825, 4.062758, 8.361066], [1.784211, 1.642084, 7.609819], [3.57275, 3.277546, 6.778947], [3.573933, 0.837807, 5.87046], [1.799953, 2.427836, 5.335473], [5.351536, 4.944904, 14.139457], [7.134431, 6.510333, 15.270518], [5.346438, 8.095621, 15.812863], [5.34601, 5.65715, 16.69387], [7.133265, 7.30556, 17.543691], [1.79741, 4.017372, 0.002142], [3.585331, 5.60001, 0.778369], [5.373634, 7.245124, 1.629077], [5.361487, 4.803738, 2.500077], [3.583205, 6.391858, 3.059442], [3.577587, 3.967801, 4.191814], [7.143658, 6.484985, 13.004091], [5.355288, 8.072225, 12.475659], [5.356329, 5.636533, 11.579292], [7.146197, 7.276558, 10.734758], [3.569822, 4.858174, 9.991509], [5.358412, 6.461718, 9.171889], [7.14773, 8.064604, 8.351291], [3.571992, 5.645418, 7.608247], [5.362227, 7.283284, 6.762022], [5.351726, 4.845523, 5.876011], [3.573337, 6.434075, 5.330972], [7.14037, 0.944989, 14.141732], [1.769869, 2.508612, 15.271072], [7.135255, 4.095796, 15.806389], [7.135329, 1.657069, 16.694187], [1.767878, 3.30499, 17.541526], [3.586226, 0.020717, 0.009943], [5.373346, 1.59739, 0.778809], [7.161204, 3.242525, 1.624618], [7.159992, 0.804894, 2.518276], [5.357858, 2.385669, 3.057127], [5.362818, 7.959694, 4.1914], [1.778653, 2.48604, 13.006187], [7.144289, 4.073254, 12.47761], [7.145358, 1.63671, 11.581801], [1.780097, 3.277278, 10.739185], [5.358855, 0.858558, 9.992794], [7.147298, 2.460511, 9.174206], [1.783079, 4.062865, 8.361119], [5.359275, 1.642601, 7.610058], [7.149615, 3.280131, 6.766153], [7.151124, 0.845808, 5.856668], [5.347408, 2.428058, 5.335544], [1.774516, 4.946185, 14.140287], [3.558604, 6.508567, 15.27071], [1.771155, 8.094537, 15.812907], [1.76883, 5.656262, 16.692554], [3.55686, 7.305779, 17.543324], [5.374412, 4.01767, 0.003065], [7.162721, 5.600401, 0.775046], [1.795005, 7.245633, 1.628435], [1.805272, 4.803853, 2.497544], [7.161241, 6.387471, 3.058342], [7.155522, 3.942151, 4.191169], [3.567517, 6.484599, 13.004523], [1.778441, 8.071926, 12.478072], [1.77972, 5.636659, 11.57932], [3.568961, 7.27686, 10.736284], [7.146134, 4.857982, 9.993041], [1.782671, 6.46169, 9.171851], [3.571329, 8.063417, 8.354942], [7.148188, 5.645814, 7.61255], [1.783147, 7.283199, 6.761982], [1.796402, 4.845131, 5.877104], [7.150481, 6.428754, 5.332389]]}, "relaxed_by_dft_angstrom": {"symbols": ["Cu", "Cu", "Cu", "Cu", "Cu", "Cu", "Cu", "Cu", "Cu", "Cu", "Cu", "Cu", "Cu", "Cu", "Cu", "Cu", "Cu", "Cu", "Cu", "Cu", "Cu", "Cu", "Cu", "Cu", "Cu", "Cu", "Cu", "Cu", "Cu", "Cu", "Cu", "Cu", "Cu", "Cu", "Cu", "Cu", "Cu", "Cu", "Cu", "Cu", "Cu", "Cu", "Cu", "Cu", "Cu", "Cu", "Cu", "Cu", "Cu", "Cu", "Cu", "Cu", "Cu", "Cu", "Cu", "Cu", "Cu", "Cu", "Cu", "Cu", "Cu", "Cu", "Cu", "Cu", "Cu", "Cu", "Cu", "Cu", "Cu", "Cu", "Cu", "Cu", "Cu", "Cu", "Cu", "Cu", "Al", "Cu", "Cu", "Cu", "Cu", "Cu", "Cu", "Cu", "Cu", "Cu", "Cu", "Cu"], "cell": [[7.1536, 0.0, 0.0], [0.0, 7.997968, 0.0], [1.758593, 0.866447, 18.300013]], "positions": [[3.561637, 0.932898, 14.142025], [5.34673, 2.499232, 15.267905], [3.559102, 4.088826, 15.818636], [3.556431, 1.655009, 16.693406], [5.345001, 3.30104, 17.536534], [7.162454, 0.023141, 0.015391], [1.797079, 1.603063, 0.779348], [3.583891, 3.246736, 1.610219], [3.58302, 0.805434, 2.491543], [1.815457, 2.395202, 3.058914], [1.79447, 7.969642, 4.191355], [5.355083, 2.479778, 13.00702], [3.566947, 4.067648, 12.464222], [3.568381, 1.633261, 11.584192], [5.358032, 3.274105, 10.738749], [1.779909, 0.858137, 9.993675], [3.570653, 2.458918, 9.179394], [5.361362, 4.064539, 8.362402], [1.784398, 1.646509, 7.610118], [3.573403, 3.280996, 6.7814], [3.574026, 0.838404, 5.882571], [1.80659, 2.429204, 5.335299], [5.351227, 4.933556, 14.138948], [7.135897, 6.501712, 15.268967], [5.347302, 8.088465, 15.826905], [5.345898, 5.655315, 16.691581], [7.134182, 7.302957, 17.545416], [1.796596, 4.018518, 0.000572], [3.585299, 5.605363, 0.778678], [5.375331, 7.251625, 1.63168], [5.35962, 4.813626, 2.482415], [3.583816, 6.401759, 3.060688], [3.578278, 3.983411, 4.192229], [7.14453, 6.478946, 13.005469], [5.356132, 8.066128, 12.464732], [5.356843, 5.63477, 11.581087], [7.145956, 7.273696, 10.733021], [3.569474, 4.858079, 9.99298], [5.358829, 6.462337, 9.169609], [7.148372, 8.066091, 8.348007], [3.571478, 5.649196, 7.608739], [5.363861, 7.285893, 6.757716], [5.350454, 4.847998, 5.894422], [3.573465, 6.43349, 5.329476], [7.141027, 0.933495, 14.141766], [1.769517, 2.501687, 15.268305], [7.135317, 4.088704, 15.820099], [7.135248, 1.655036, 16.693891], [1.768345, 3.301537, 17.540072], [3.585802, 0.022468, 0.010636], [5.372743, 1.603372, 0.778886], [7.160711, 3.243565, 1.62284], [7.159575, 0.816526, 2.508641], [5.351168, 2.395728, 3.058442], [5.362324, 7.969953, 4.191779], [1.780066, 2.479065, 13.007166], [7.143933, 4.066677, 12.466], [7.144887, 1.635024, 11.584874], [1.78069, 3.274029, 10.738902], [5.359715, 0.858333, 9.993171], [7.147585, 2.460217, 9.174785], [1.781782, 4.064146, 8.362014], [5.359552, 1.646646, 7.609881], [7.150008, 3.278338, 6.766467], [7.151054, 0.85021, 5.865245], [5.341147, 2.428785, 5.334751], [1.774588, 4.932637, 14.139247], [3.55695, 6.501965, 15.268806], [1.770074, 8.088739, 15.828902], [1.769069, 5.653818, 16.692366], [3.556064, 7.303, 17.545519], [5.374731, 4.018878, 0.001063], [7.161628, 5.602097, 0.777979], [1.793412, 7.251607, 1.631634], [1.806664, 4.813339, 2.481496], [7.160739, 6.395483, 3.061806], [7.155767, 3.947265, 4.192416], [3.567677, 6.478383, 13.005111], [1.77833, 8.065222, 12.464485], [1.779744, 5.634947, 11.581121], [3.569378, 7.274087, 10.733735], [7.14674, 4.857963, 9.994338], [1.782049, 6.462334, 9.169674], [3.57131, 8.06586, 8.352653], [7.14877, 5.647028, 7.611501], [1.781861, 7.28591, 6.757526], [1.79751, 4.848175, 5.894219], [7.150061, 6.426749, 5.329841]]}}, {"cell": "Σ5(210) tilt boundary with one Al", "site": "in place of one Cu, 0.1 Å from site 2, 11 neighbours at 2.47–2.70 Å and the next at 3.26", "energy_from_the_grain_eV": -0.138, "k_mesh": [5, 4, 2], "energy_eV": -577451.280629524, "stress_GPa": [[1.4439, 0.0028, -0.0692], [0.0028, 1.8051, 0.0883], [-0.0692, 0.0883, -0.0262]], "total_site_moment_bohr_magnetons": 0.0, "start_made_by": "relaxation in the learned potential PET-OMat", "start_angstrom": {"symbols": ["Cu", "Cu", "Cu", "Cu", "Cu", "Cu", "Cu", "Cu", "Cu", "Cu", "Cu", "Cu", "Cu", "Cu", "Cu", "Cu", "Cu", "Cu", "Cu", "Cu", "Cu", "Cu", "Cu", "Cu", "Cu", "Cu", "Cu", "Cu", "Cu", "Cu", "Cu", "Cu", "Cu", "Cu", "Cu", "Cu", "Cu", "Cu", "Cu", "Cu", "Cu", "Cu", "Cu", "Cu", "Cu", "Cu", "Cu", "Cu", "Cu", "Cu", "Cu", "Cu", "Al", "Cu", "Cu", "Cu", "Cu", "Cu", "Cu", "Cu", "Cu", "Cu", "Cu", "Cu", "Cu", "Cu", "Cu", "Cu", "Cu", "Cu", "Cu", "Cu", "Cu", "Cu", "Cu", "Cu", "Cu", "Cu", "Cu", "Cu", "Cu", "Cu", "Cu", "Cu", "Cu", "Cu", "Cu", "Cu"], "cell": [[7.1536, 0.0, 0.0], [0.0, 7.997968, 0.0], [1.758593, 0.866447, 18.300013]], "positions": [[3.562415, 0.94994, 14.139758], [5.346955, 2.515042, 15.269105], [3.559107, 4.103247, 15.808752], [3.557272, 1.666023, 16.695619], [5.345348, 3.315457, 17.537575], [7.16299, 0.027277, 0.014871], [1.799677, 1.609669, 0.782172], [3.584225, 3.265533, 1.611593], [3.583228, 0.8019, 2.506282], [1.83026, 2.412581, 3.061997], [1.815458, 7.95314, 4.205756], [5.355723, 2.484382, 13.002762], [3.566765, 4.069951, 12.471654], [3.567795, 1.63284, 11.577736], [5.357411, 3.271365, 10.732706], [1.780767, 0.851344, 9.989043], [3.570232, 2.452035, 9.168174], [5.360082, 4.053269, 8.350484], [1.782521, 1.632955, 7.604744], [3.572628, 3.274866, 6.761448], [3.574233, 0.834483, 5.876773], [1.787449, 2.421707, 5.333104], [5.351217, 4.946826, 14.138356], [7.134842, 6.515901, 15.268517], [5.346575, 8.101911, 15.805357], [5.345839, 5.665592, 16.693697], [7.133288, 7.312507, 17.540061], [1.795204, 4.028533, 0.007747], [3.585144, 5.610471, 0.776783], [5.372042, 7.245992, 1.628393], [5.366537, 4.811938, 2.511052], [3.584598, 6.386456, 3.062898], [3.57928, 3.971752, 4.200269], [7.143867, 6.48278, 13.002562], [5.354439, 8.069666, 12.476248], [5.356907, 5.632295, 11.57723], [7.145669, 7.270526, 10.733409], [3.569537, 4.850331, 9.988505], [5.358792, 6.450785, 9.170081], [7.148031, 8.052649, 8.350957], [3.571432, 5.631589, 7.606226], [5.360819, 7.26758, 6.764277], [5.367027, 4.833853, 5.863102], [3.57345, 6.415905, 5.335646], [7.141218, 0.948715, 14.140293], [1.769415, 2.515928, 15.270436], [7.135175, 4.103932, 15.807688], [7.134432, 1.665665, 16.695463], [1.767833, 3.31723, 17.541429], [3.585947, 0.027294, 0.005095], [5.371487, 1.609281, 0.782503], [7.161401, 3.252384, 1.643477], [7.159509, 0.828439, 2.595366], [5.337683, 2.412536, 3.062202], [5.342687, 7.952335, 4.206608], [1.779127, 2.483954, 13.00333], [7.144139, 4.070399, 12.472491], [7.144969, 1.632549, 11.578683], [1.780391, 3.271348, 10.732453], [5.358316, 0.851365, 9.989565], [7.147075, 2.451611, 9.169219], [1.782168, 4.053971, 8.350449], [5.360736, 1.63263, 7.60466], [7.149702, 3.27073, 6.761323], [7.151112, 0.834238, 5.859896], [5.359906, 2.422486, 5.333574], [1.775034, 4.945688, 14.137602], [3.557452, 6.515248, 15.268214], [1.770491, 8.102118, 15.809614], [1.768923, 5.665633, 16.691833], [3.556912, 7.312826, 17.539809], [5.376464, 4.028708, 0.007842], [7.162632, 5.599869, 0.778006], [1.797187, 7.246304, 1.628977], [1.800335, 4.812646, 2.512491], [7.160408, 6.383985, 3.060431], [7.155497, 3.954644, 4.192612], [3.567303, 6.480733, 13.002286], [1.779229, 8.069362, 12.474776], [1.779044, 5.631676, 11.577609], [3.569129, 7.270347, 10.734214], [7.14607, 4.850113, 9.987751], [1.78166, 6.450828, 9.17028], [3.571316, 8.052197, 8.354626], [7.148224, 5.632894, 7.604564], [1.784719, 7.26814, 6.763917], [1.781676, 4.833186, 5.862945], [7.150989, 6.422651, 5.331629]]}, "relaxed_by_dft_angstrom": {"symbols": ["Cu", "Cu", "Cu", "Cu", "Cu", "Cu", "Cu", "Cu", "Cu", "Cu", "Cu", "Cu", "Cu", "Cu", "Cu", "Cu", "Cu", "Cu", "Cu", "Cu", "Cu", "Cu", "Cu", "Cu", "Cu", "Cu", "Cu", "Cu", "Cu", "Cu", "Cu", "Cu", "Cu", "Cu", "Cu", "Cu", "Cu", "Cu", "Cu", "Cu", "Cu", "Cu", "Cu", "Cu", "Cu", "Cu", "Cu", "Cu", "Cu", "Cu", "Cu", "Cu", "Al", "Cu", "Cu", "Cu", "Cu", "Cu", "Cu", "Cu", "Cu", "Cu", "Cu", "Cu", "Cu", "Cu", "Cu", "Cu", "Cu", "Cu", "Cu", "Cu", "Cu", "Cu", "Cu", "Cu", "Cu", "Cu", "Cu", "Cu", "Cu", "Cu", "Cu", "Cu", "Cu", "Cu", "Cu", "Cu"], "cell": [[7.1536, 0.0, 0.0], [0.0, 7.997968, 0.0], [1.758593, 0.866447, 18.300013]], "positions": [[3.562733, 0.938342, 14.140356], [5.34704, 2.510684, 15.26783], [3.558845, 4.099563, 15.826127], [3.555297, 1.665205, 16.695077], [5.345423, 3.314097, 17.539537], [7.16249, 0.029802, 0.019738], [1.799671, 1.61328, 0.783994], [3.584172, 3.272674, 1.606137], [3.583032, 0.804759, 2.487879], [1.843774, 2.425885, 3.065226], [1.825915, 7.956615, 4.208944], [5.355472, 2.476116, 13.004235], [3.567459, 4.062608, 12.463126], [3.568247, 1.629501, 11.578653], [5.357643, 3.266602, 10.73117], [1.780488, 0.849923, 9.988699], [3.570232, 2.45196, 9.165547], [5.360648, 4.055112, 8.349139], [1.78149, 1.635554, 7.601869], [3.572376, 3.278799, 6.757346], [3.57421, 0.838889, 5.886725], [1.786241, 2.423395, 5.330918], [5.351923, 4.937506, 14.139245], [7.135278, 6.509986, 15.267304], [5.347522, 8.09806, 15.819785], [5.345817, 5.666377, 16.693466], [7.135442, 7.312757, 17.540136], [1.792933, 4.031095, 0.008604], [3.585108, 5.616428, 0.774375], [5.369834, 7.24638, 1.628298], [5.367136, 4.820271, 2.493581], [3.583264, 6.388872, 3.064555], [3.578299, 3.984248, 4.200174], [7.144731, 6.475567, 13.004461], [5.35556, 8.062683, 12.464195], [5.356838, 5.628295, 11.58018], [7.146261, 7.266504, 10.732467], [3.569715, 4.849356, 9.990358], [5.359542, 6.451132, 9.1692], [7.148317, 8.054388, 8.346032], [3.571639, 5.63521, 7.607174], [5.361127, 7.270117, 6.760859], [5.368392, 4.83601, 5.873943], [3.573814, 6.415435, 5.334583], [7.140299, 0.937835, 14.140331], [1.76941, 2.512663, 15.268808], [7.135778, 4.099659, 15.826871], [7.136548, 1.665261, 16.695908], [1.768378, 3.314926, 17.545069], [3.585684, 0.030614, 0.003215], [5.370699, 1.613186, 0.784716], [7.161132, 3.254755, 1.648595], [7.159413, 0.839823, 2.60051], [5.323286, 2.42683, 3.065484], [5.330589, 7.956593, 4.208724], [1.779617, 2.476113, 13.004627], [7.143823, 4.062444, 12.462052], [7.145045, 1.629255, 11.580504], [1.781144, 3.266835, 10.731534], [5.358863, 0.850167, 9.98841], [7.147557, 2.451905, 9.167949], [1.781976, 4.055183, 8.349173], [5.36209, 1.635729, 7.602161], [7.149974, 3.272476, 6.758742], [7.150822, 0.83472, 5.858297], [5.360541, 2.424125, 5.331484], [1.774472, 4.935425, 14.140177], [3.557922, 6.5107, 15.267157], [1.770328, 8.098646, 15.822104], [1.769297, 5.66691, 16.692135], [3.554592, 7.312776, 17.540636], [5.378805, 4.031018, 0.008847], [7.161726, 5.603981, 0.780524], [1.79837, 7.246158, 1.628319], [1.798712, 4.819756, 2.493614], [7.160459, 6.386802, 3.0631], [7.154882, 3.963685, 4.18907], [3.567286, 6.47525, 13.004414], [1.778779, 8.062207, 12.463858], [1.779573, 5.627496, 11.581393], [3.569378, 7.266749, 10.733182], [7.146636, 4.849292, 9.988936], [1.781817, 6.450801, 9.169998], [3.571256, 8.054406, 8.352891], [7.148946, 5.636408, 7.604158], [1.78494, 7.269508, 6.761078], [1.779634, 4.835957, 5.873165], [7.150333, 6.42259, 5.328543]]}}, {"cell": "Σ5(210) tilt boundary with one Al", "site": "in place of one Cu, 0.0 Å from site 1, with like sites only 2.27 Å apart, 10 neighbours at 2.29–2.66 Å and the next at 3.47", "energy_from_the_grain_eV": -0.093, "k_mesh": [5, 4, 2], "energy_eV": -577451.2322413989, "stress_GPa": [[1.4791, 0.0037, -0.0757], [0.0037, 1.7817, -0.0412], [-0.0757, -0.0412, -0.1905]], "total_site_moment_bohr_magnetons": 0.0, "start_made_by": "relaxation in the learned potential PET-OMat", "start_angstrom": {"symbols": ["Cu", "Cu", "Cu", "Cu", "Cu", "Cu", "Cu", "Cu", "Cu", "Cu", "Cu", "Cu", "Cu", "Cu", "Cu", "Cu", "Cu", "Cu", "Cu", "Cu", "Cu", "Cu", "Cu", "Al", "Cu", "Cu", "Cu", "Cu", "Cu", "Cu", "Cu", "Cu", "Cu", "Cu", "Cu", "Cu", "Cu", "Cu", "Cu", "Cu", "Cu", "Cu", "Cu", "Cu", "Cu", "Cu", "Cu", "Cu", "Cu", "Cu", "Cu", "Cu", "Cu", "Cu", "Cu", "Cu", "Cu", "Cu", "Cu", "Cu", "Cu", "Cu", "Cu", "Cu", "Cu", "Cu", "Cu", "Cu", "Cu", "Cu", "Cu", "Cu", "Cu", "Cu", "Cu", "Cu", "Cu", "Cu", "Cu", "Cu", "Cu", "Cu", "Cu", "Cu", "Cu", "Cu", "Cu", "Cu"], "cell": [[7.1536, 0.0, 0.0], [0.0, 7.997968, 0.0], [1.758593, 0.866447, 18.300013]], "positions": [[3.562268, 0.954373, 14.14446], [5.338922, 2.536503, 15.270409], [3.558288, 4.123967, 15.823631], [3.557782, 1.695442, 16.717299], [5.343774, 3.328447, 17.552568], [7.164724, 0.045494, 0.036198], [1.797659, 1.621341, 0.796778], [3.585433, 3.266237, 1.639944], [3.583172, 0.828737, 2.532845], [1.795303, 2.416471, 3.065241], [1.790477, 7.964427, 4.196725], [5.35571, 2.458883, 13.001115], [3.567521, 4.045862, 12.466106], [3.568371, 1.611213, 11.573301], [5.356698, 3.25056, 10.728471], [1.782504, 0.83553, 9.981158], [3.570592, 2.437559, 9.163383], [5.361355, 4.04142, 8.345081], [1.783762, 1.624234, 7.599249], [3.572493, 3.264832, 6.756039], [3.573904, 0.830906, 5.860004], [1.785294, 2.418694, 5.330538], [5.347019, 4.9369, 14.131656], [7.136067, 6.542036, 15.245981], [5.329461, 8.134554, 15.842269], [5.34187, 5.681502, 16.701525], [7.133293, 7.330425, 17.550848], [1.798087, 4.038681, 0.031125], [3.585071, 5.619741, 0.792688], [5.372821, 7.267823, 1.642926], [5.371992, 4.826089, 2.5247], [3.585251, 6.412388, 3.063589], [3.579923, 3.968096, 4.194738], [7.144585, 6.446545, 12.965084], [5.353983, 8.045793, 12.474112], [5.347848, 5.609972, 11.5572], [7.145983, 7.257816, 10.712157], [3.569596, 4.830851, 9.972813], [5.357482, 6.438745, 9.1583], [7.148052, 8.043406, 8.338272], [3.571456, 5.62255, 7.59628], [5.360554, 7.264383, 6.753354], [5.361903, 4.829324, 5.862265], [3.573258, 6.417372, 5.328688], [7.141121, 0.942555, 14.142412], [1.776354, 2.536497, 15.2705], [7.135462, 4.110387, 15.818991], [7.133838, 1.687317, 16.70703], [1.769828, 3.327754, 17.552791], [3.584183, 0.04526, 0.035338], [5.373693, 1.620739, 0.791921], [7.160882, 3.266354, 1.639406], [7.160419, 0.828621, 2.532251], [5.372698, 2.414766, 3.063861], [5.367044, 7.966665, 4.196183], [1.779061, 2.459424, 13.000916], [7.143209, 4.040331, 12.461201], [7.144783, 1.610449, 11.57174], [1.781935, 3.250448, 10.728623], [5.356905, 0.835436, 9.981244], [7.147149, 2.438185, 9.164236], [1.781287, 4.040877, 8.345042], [5.359627, 1.624416, 7.599042], [7.149319, 3.2641, 6.754923], [7.150254, 0.831517, 5.857925], [5.360762, 2.419041, 5.32975], [1.779942, 4.935218, 14.131439], [3.556661, 6.538209, 15.267548], [1.787495, 8.135423, 15.845447], [1.773408, 5.681055, 16.703561], [3.556866, 7.327673, 17.558597], [5.374407, 4.038421, 0.025737], [7.162805, 5.620157, 0.793258], [1.796334, 7.266356, 1.645267], [1.794661, 4.827047, 2.528707], [7.159482, 6.412962, 3.064232], [7.154481, 3.967985, 4.195128], [3.566947, 6.45702, 12.996046], [1.779997, 8.046009, 12.472006], [1.788365, 5.609863, 11.557071], [3.569388, 7.254049, 10.726212], [7.146686, 4.835149, 9.981372], [1.783477, 6.438878, 9.158397], [3.571262, 8.041259, 8.343333], [7.148896, 5.622777, 7.598275], [1.784412, 7.264276, 6.753416], [1.785336, 4.829386, 5.860496], [7.14953, 6.417234, 5.329734]]}, "relaxed_by_dft_angstrom": {"symbols": ["Cu", "Cu", "Cu", "Cu", "Cu", "Cu", "Cu", "Cu", "Cu", "Cu", "Cu", "Cu", "Cu", "Cu", "Cu", "Cu", "Cu", "Cu", "Cu", "Cu", "Cu", "Cu", "Cu", "Al", "Cu", "Cu", "Cu", "Cu", "Cu", "Cu", "Cu", "Cu", "Cu", "Cu", "Cu", "Cu", "Cu", "Cu", "Cu", "Cu", "Cu", "Cu", "Cu", "Cu", "Cu", "Cu", "Cu", "Cu", "Cu", "Cu", "Cu", "Cu", "Cu", "Cu", "Cu", "Cu", "Cu", "Cu", "Cu", "Cu", "Cu", "Cu", "Cu", "Cu", "Cu", "Cu", "Cu", "Cu", "Cu", "Cu", "Cu", "Cu", "Cu", "Cu", "Cu", "Cu", "Cu", "Cu", "Cu", "Cu", "Cu", "Cu", "Cu", "Cu", "Cu", "Cu", "Cu", "Cu"], "cell": [[7.1536, 0.0, 0.0], [0.0, 7.997968, 0.0], [1.758593, 0.866447, 18.300013]], "positions": [[3.563502, 0.949487, 14.145363], [5.341688, 2.531074, 15.269524], [3.558886, 4.117874, 15.832715], [3.557436, 1.695466, 16.716352], [5.343691, 3.323949, 17.551964], [7.164444, 0.043466, 0.037026], [1.797027, 1.622496, 0.796224], [3.585908, 3.267714, 1.639997], [3.5833, 0.835019, 2.519025], [1.794879, 2.4233, 3.066173], [1.789884, 7.976397, 4.19645], [5.358899, 2.455785, 13.004336], [3.56702, 4.04091, 12.461372], [3.568192, 1.608832, 11.579904], [5.355785, 3.245923, 10.729733], [1.782896, 0.833259, 9.983021], [3.570361, 2.436679, 9.164765], [5.361964, 4.040893, 8.344167], [1.783724, 1.627926, 7.600351], [3.572965, 3.268149, 6.753652], [3.574133, 0.83659, 5.87004], [1.786267, 2.42494, 5.328467], [5.348155, 4.923663, 14.132207], [7.135041, 6.536533, 15.239012], [5.325233, 8.132869, 15.862764], [5.339929, 5.678044, 16.705667], [7.134345, 7.325911, 17.553549], [1.797546, 4.035395, 0.031401], [3.584842, 5.622213, 0.793324], [5.372791, 7.269281, 1.643913], [5.371796, 4.83227, 2.508212], [3.58573, 6.418591, 3.066625], [3.580731, 3.981701, 4.194231], [7.143551, 6.441987, 12.953797], [5.353864, 8.041423, 12.462225], [5.345008, 5.606182, 11.554795], [7.145799, 7.254652, 10.706477], [3.569925, 4.827586, 9.971103], [5.356016, 6.439382, 9.156928], [7.14796, 8.044667, 8.335479], [3.571522, 5.626477, 7.596632], [5.36117, 7.268337, 6.74992], [5.363207, 4.835768, 5.875216], [3.573853, 6.422872, 5.327836], [7.139945, 0.934083, 14.144936], [1.774977, 2.531275, 15.269633], [7.135676, 4.101067, 15.841022], [7.134708, 1.680961, 16.704253], [1.770032, 3.323911, 17.552353], [3.584295, 0.043657, 0.036864], [5.373542, 1.622191, 0.789524], [7.159506, 3.267838, 1.639456], [7.15962, 0.835311, 2.518545], [5.372311, 2.420955, 3.064879], [5.36687, 7.978403, 4.195254], [1.775918, 2.455702, 13.004357], [7.143559, 4.037024, 12.446337], [7.144583, 1.606046, 11.575008], [1.78258, 3.245841, 10.72963], [5.356148, 0.833464, 9.982668], [7.147244, 2.437246, 9.166179], [1.780632, 4.041006, 8.343292], [5.359691, 1.628507, 7.599906], [7.149709, 3.266628, 6.752149], [7.150721, 0.837804, 5.868236], [5.360981, 2.424868, 5.327585], [1.77768, 4.924463, 14.131659], [3.558534, 6.531176, 15.266741], [1.792794, 8.132556, 15.860369], [1.775695, 5.677518, 16.705109], [3.556598, 7.323773, 17.560118], [5.374456, 4.037577, 0.024793], [7.162652, 5.621915, 0.793326], [1.79596, 7.268172, 1.648705], [1.794143, 4.833086, 2.513676], [7.158549, 6.419427, 3.066692], [7.153125, 3.981034, 4.194745], [3.567221, 6.450679, 12.997969], [1.779757, 8.041319, 12.462253], [1.790652, 5.606136, 11.554812], [3.569385, 7.250529, 10.727774], [7.146176, 4.833245, 9.981053], [1.784811, 6.43931, 9.157432], [3.571323, 8.042247, 8.341236], [7.148695, 5.62717, 7.598988], [1.784702, 7.267948, 6.750304], [1.785193, 4.835806, 5.871473], [7.149997, 6.422864, 5.328494]]}}, {"cell": "Σ5(210) tilt boundary with one Al", "site": "interstitial, 11 neighbours at 2.29–2.96 Å and the next at 3.52", "energy_from_the_grain_eV": 0.229, "k_mesh": [5, 4, 2], "energy_eV": -584082.0469728971, "stress_GPa": [[-0.1112, 0.0033, -0.0917], [0.0033, 0.2398, -0.0097], [-0.0917, -0.0097, -2.0163]], "total_site_moment_bohr_magnetons": 0.0, "start_made_by": "relaxation in the learned potential PET-OMat", "start_angstrom": {"symbols": ["Cu", "Cu", "Cu", "Cu", "Cu", "Cu", "Cu", "Cu", "Cu", "Cu", "Cu", "Cu", "Cu", "Cu", "Cu", "Cu", "Cu", "Cu", "Cu", "Cu", "Cu", "Cu", "Cu", "Cu", "Cu", "Cu", "Cu", "Cu", "Cu", "Cu", "Cu", "Cu", "Cu", "Cu", "Cu", "Cu", "Cu", "Cu", "Cu", "Cu", "Cu", "Cu", "Cu", "Cu", "Cu", "Cu", "Cu", "Cu", "Cu", "Cu", "Cu", "Cu", "Cu", "Cu", "Cu", "Cu", "Cu", "Cu", "Cu", "Cu", "Cu", "Cu", "Cu", "Cu", "Cu", "Cu", "Cu", "Cu", "Cu", "Cu", "Cu", "Cu", "Cu", "Cu", "Cu", "Cu", "Cu", "Cu", "Cu", "Cu", "Cu", "Cu", "Cu", "Cu", "Cu", "Cu", "Cu", "Cu", "Al"], "cell": [[7.1536, 0.0, 0.0], [0.0, 7.997968, 0.0], [1.758593, 0.866447, 18.300013]], "positions": [[3.590241, 0.921518, 14.149195], [5.347161, 2.524219, 15.275073], [3.562664, 4.091664, 15.849534], [3.576376, 1.721539, 16.779843], [5.345612, 3.319312, 17.583588], [7.162288, 0.095489, 0.176654], [1.799585, 1.652656, 0.83166], [3.586011, 3.294367, 1.644332], [3.583447, 0.862603, 2.58024], [1.803057, 2.459208, 3.065713], [1.79594, 7.989826, 4.211538], [5.355379, 2.46513, 12.996596], [3.572745, 4.033108, 12.427617], [3.587929, 1.660289, 11.500208], [5.357761, 3.264093, 10.692705], [1.781977, 0.894959, 9.854174], [3.571376, 2.483054, 9.114015], [5.360255, 4.082352, 8.323998], [1.782577, 1.673058, 7.541104], [3.573202, 3.317013, 6.730866], [3.572963, 0.883789, 5.828336], [1.784966, 2.478238, 5.311046], [5.350794, 4.85096, 14.127651], [6.939647, 6.504926, 15.313209], [5.347102, 8.18715, 15.950152], [5.347464, 5.628716, 16.827506], [7.096577, 7.333514, 17.619094], [1.770396, 4.047596, 0.039712], [3.585034, 5.628952, 0.84601], [5.364312, 7.297956, 1.691049], [5.376877, 4.856233, 2.529119], [3.58475, 6.432852, 3.093594], [3.581109, 4.011098, 4.191106], [7.006014, 6.443651, 12.960441], [5.354766, 8.106319, 12.370782], [5.355349, 5.592065, 11.472737], [7.114466, 7.271417, 10.665114], [3.546111, 4.852936, 9.961245], [5.359836, 6.461822, 9.110318], [7.14462, 8.082106, 8.295675], [3.561842, 5.657684, 7.594021], [5.365573, 7.308651, 6.733955], [5.363115, 4.881059, 5.848128], [3.570651, 6.46412, 5.346356], [7.113214, 0.922734, 14.150375], [1.769576, 2.463216, 15.2887], [7.132823, 4.093023, 15.847227], [7.115124, 1.723433, 16.78221], [1.768411, 3.341493, 17.556251], [3.586106, 0.067854, 0.108821], [5.371631, 1.653754, 0.835815], [7.160584, 3.28937, 1.654354], [7.159784, 0.8704, 2.613515], [5.365251, 2.459019, 3.074185], [5.361635, 7.988999, 4.210155], [1.779196, 2.414728, 12.988894], [7.137728, 4.03262, 12.42828], [7.125475, 1.659195, 11.501713], [1.779923, 3.274099, 10.719177], [5.357761, 0.868996, 9.911566], [7.146172, 2.482955, 9.11547], [1.781644, 4.074666, 8.323661], [5.360891, 1.66911, 7.563885], [7.148858, 3.315457, 6.731451], [7.152276, 0.881401, 5.819337], [5.361817, 2.472826, 5.323124], [1.777092, 4.683954, 14.121183], [3.756513, 6.502392, 15.314622], [1.767505, 8.19154, 16.191345], [1.769933, 5.705557, 16.636646], [3.593274, 7.334013, 17.618539], [5.40304, 4.047444, 0.03896], [7.163022, 5.643214, 0.784598], [1.804893, 7.298016, 1.691772], [1.790152, 4.856522, 2.531946], [7.160317, 6.435029, 3.064091], [7.153431, 4.006497, 4.191446], [3.702041, 6.445916, 12.961501], [1.781105, 8.122853, 12.128545], [1.779015, 5.64136, 11.608053], [3.600773, 7.270692, 10.663613], [7.168687, 4.854303, 9.959961], [1.780703, 6.473111, 9.159158], [3.574855, 8.080324, 8.293576], [7.157662, 5.659907, 7.586041], [1.779969, 7.305999, 6.747979], [1.784995, 4.878183, 5.843932], [7.153195, 6.460326, 5.324834], [1.774256, 7.102831, 14.18074]]}, "relaxed_by_dft_angstrom": {"symbols": ["Cu", "Cu", "Cu", "Cu", "Cu", "Cu", "Cu", "Cu", "Cu", "Cu", "Cu", "Cu", "Cu", "Cu", "Cu", "Cu", "Cu", "Cu", "Cu", "Cu", "Cu", "Cu", "Cu", "Cu", "Cu", "Cu", "Cu", "Cu", "Cu", "Cu", "Cu", "Cu", "Cu", "Cu", "Cu", "Cu", "Cu", "Cu", "Cu", "Cu", "Cu", "Cu", "Cu", "Cu", "Cu", "Cu", "Cu", "Cu", "Cu", "Cu", "Cu", "Cu", "Cu", "Cu", "Cu", "Cu", "Cu", "Cu", "Cu", "Cu", "Cu", "Cu", "Cu", "Cu", "Cu", "Cu", "Cu", "Cu", "Cu", "Cu", "Cu", "Cu", "Cu", "Cu", "Cu", "Cu", "Cu", "Cu", "Cu", "Cu", "Cu", "Cu", "Cu", "Cu", "Cu", "Cu", "Cu", "Cu", "Al"], "cell": [[7.1536, 0.0, 0.0], [0.0, 7.997968, 0.0], [1.758593, 0.866447, 18.300013]], "positions": [[3.590241, 0.921518, 14.149195], [5.347161, 2.524219, 15.275073], [3.562664, 4.091664, 15.849534], [3.576376, 1.721539, 16.779843], [5.345612, 3.319312, 17.583588], [7.162288, 0.095489, 0.176654], [1.799585, 1.652656, 0.83166], [3.586011, 3.294367, 1.644332], [3.583447, 0.862603, 2.58024], [1.803057, 2.459208, 3.065713], [1.79594, 7.989826, 4.211538], [5.355379, 2.46513, 12.996596], [3.572745, 4.033108, 12.427617], [3.587929, 1.660289, 11.500208], [5.357761, 3.264093, 10.692705], [1.781977, 0.894959, 9.854174], [3.571376, 2.483054, 9.114015], [5.360255, 4.082352, 8.323998], [1.782577, 1.673058, 7.541104], [3.573202, 3.317013, 6.730866], [3.572963, 0.883789, 5.828336], [1.784966, 2.478238, 5.311046], [5.350794, 4.85096, 14.127651], [6.939647, 6.504926, 15.313209], [5.347102, 8.18715, 15.950152], [5.347464, 5.628716, 16.827506], [7.096577, 7.333514, 17.619094], [1.770396, 4.047596, 0.039712], [3.585034, 5.628952, 0.84601], [5.364312, 7.297956, 1.691049], [5.376877, 4.856233, 2.529119], [3.58475, 6.432852, 3.093594], [3.581109, 4.011098, 4.191106], [7.006014, 6.443651, 12.960441], [5.354766, 8.106319, 12.370782], [5.355349, 5.592065, 11.472737], [7.114466, 7.271417, 10.665114], [3.546111, 4.852936, 9.961245], [5.359836, 6.461822, 9.110318], [7.14462, 8.082106, 8.295675], [3.561842, 5.657684, 7.594021], [5.365573, 7.308651, 6.733955], [5.363115, 4.881059, 5.848128], [3.570651, 6.46412, 5.346356], [7.113214, 0.922734, 14.150375], [1.769576, 2.463216, 15.2887], [7.132823, 4.093023, 15.847227], [7.115124, 1.723433, 16.78221], [1.768411, 3.341493, 17.556251], [3.586106, 0.067854, 0.108821], [5.371631, 1.653754, 0.835815], [7.160584, 3.28937, 1.654354], [7.159784, 0.8704, 2.613515], [5.365251, 2.459019, 3.074185], [5.361635, 7.988999, 4.210155], [1.779196, 2.414728, 12.988894], [7.137728, 4.03262, 12.42828], [7.125475, 1.659195, 11.501713], [1.779923, 3.274099, 10.719177], [5.357761, 0.868996, 9.911566], [7.146172, 2.482955, 9.11547], [1.781644, 4.074666, 8.323661], [5.360891, 1.66911, 7.563885], [7.148858, 3.315457, 6.731451], [7.152276, 0.881401, 5.819337], [5.361817, 2.472826, 5.323124], [1.777092, 4.683954, 14.121183], [3.756513, 6.502392, 15.314622], [1.767505, 8.19154, 16.191345], [1.769933, 5.705557, 16.636646], [3.593274, 7.334013, 17.618539], [5.40304, 4.047444, 0.03896], [7.163022, 5.643214, 0.784598], [1.804893, 7.298016, 1.691772], [1.790152, 4.856522, 2.531946], [7.160317, 6.435029, 3.064091], [7.153431, 4.006497, 4.191446], [3.702041, 6.445916, 12.961501], [1.781105, 8.122853, 12.128545], [1.779015, 5.64136, 11.608053], [3.600773, 7.270692, 10.663613], [7.168687, 4.854303, 9.959961], [1.780703, 6.473111, 9.159158], [3.574855, 8.080324, 8.293576], [7.157662, 5.659907, 7.586041], [1.779969, 7.305999, 6.747979], [1.784995, 4.878183, 5.843932], [7.153195, 6.460326, 5.324834], [1.774256, 7.102831, 14.18074]]}}, {"cell": "clean Σ9(221) tilt boundary", "dft_version": "0.2.0", "k_mesh": [4, 4, 2], "energy_eV": -636592.3994712739, "stress_GPa": [[0.9708, -0.0, -0.0], [-0.0, -0.3315, -0.0619], [-0.0, -0.0619, -0.0917]], "total_site_moment_bohr_magnetons": 0.0, "start_made_by": "relaxation in the learned potential PET-OMat", "start_angstrom": {"symbols": ["Cu", "Cu", "Cu", "Cu", "Cu", "Cu", "Cu", "Cu", "Cu", "Cu", "Cu", "Cu", "Cu", "Cu", "Cu", "Cu", "Cu", "Cu", "Cu", "Cu", "Cu", "Cu", "Cu", "Cu", "Cu", "Cu", "Cu", "Cu", "Cu", "Cu", "Cu", "Cu", "Cu", "Cu", "Cu", "Cu", "Cu", "Cu", "Cu", "Cu", "Cu", "Cu", "Cu", "Cu", "Cu", "Cu", "Cu", "Cu", "Cu", "Cu", "Cu", "Cu", "Cu", "Cu", "Cu", "Cu", "Cu", "Cu", "Cu", "Cu", "Cu", "Cu", "Cu", "Cu", "Cu", "Cu", "Cu", "Cu", "Cu", "Cu", "Cu", "Cu", "Cu", "Cu", "Cu", "Cu", "Cu", "Cu", "Cu", "Cu", "Cu", "Cu", "Cu", "Cu", "Cu", "Cu", "Cu", "Cu", "Cu", "Cu", "Cu", "Cu", "Cu", "Cu", "Cu", "Cu"], "cell": [[7.587539, -0.0, -0.0], [-0.0, 7.587539, -0.0], [-0.0, 2.402721, 19.598203]], "positions": [[5.68812, 9.375625, 15.15162], [6.95271, 3.921961, 15.783178], [5.68812, 6.052104, 16.300645], [6.95271, 8.132839, 16.919518], [5.68812, 2.650113, 17.546011], [6.95271, 4.77967, 18.116128], [5.68812, 6.873918, 18.711357], [6.95271, 8.972831, 19.317715], [0.629761, 1.107482, 0.306869], [1.894351, 3.206395, 0.913228], [0.629761, 5.300643, 1.508456], [1.894351, 7.430201, 2.078573], [0.629761, 1.947474, 2.705067], [1.894351, 4.02821, 3.323939], [0.629761, 6.158352, 3.841406], [1.894351, 0.704688, 4.472964], [6.95271, 7.332763, 14.467547], [6.95271, 3.095107, 13.490438], [5.68812, 5.159107, 13.942937], [0.629761, 6.926762, 12.363475], [6.95271, 8.973816, 11.868933], [0.629761, 3.618457, 11.425226], [6.95271, 5.651525, 10.679329], [0.629761, 7.741264, 10.023437], [6.95271, 2.33905, 9.601147], [0.629761, 4.428788, 8.945255], [6.95271, 6.461857, 8.199358], [0.629761, 1.106497, 7.755652], [6.95271, 3.153552, 7.26111], [1.894351, 4.921206, 5.681647], [0.629761, 6.985206, 6.134146], [0.629761, 2.74755, 5.157038], [0.629761, 9.375625, 15.15162], [1.894351, 3.921961, 15.783178], [0.629761, 6.052104, 16.300645], [1.894351, 8.132839, 16.919518], [0.629761, 2.650113, 17.546011], [1.894351, 4.77967, 18.116128], [0.629761, 6.873918, 18.711357], [1.894351, 8.972831, 19.317715], [3.15894, 1.107482, 0.306869], [4.42353, 3.206395, 0.913228], [3.15894, 5.300643, 1.508456], [4.42353, 7.430201, 2.078573], [3.15894, 1.947474, 2.705067], [4.42353, 4.02821, 3.323939], [3.15894, 6.158352, 3.841406], [4.42353, 0.704688, 4.472964], [1.894351, 7.332763, 14.467547], [1.894351, 3.095107, 13.490438], [0.629761, 5.159107, 13.942937], [3.15894, 6.926762, 12.363475], [1.894351, 8.973816, 11.868933], [3.15894, 3.618457, 11.425226], [1.894351, 5.651525, 10.679329], [3.15894, 7.741264, 10.023437], [1.894351, 2.33905, 9.601147], [3.15894, 4.428788, 8.945255], [1.894351, 6.461857, 8.199358], [3.15894, 1.106497, 7.755652], [1.894351, 3.153552, 7.26111], [4.42353, 4.921206, 5.681647], [3.15894, 6.985206, 6.134146], [3.15894, 2.74755, 5.157038], [3.15894, 9.375625, 15.15162], [4.42353, 3.921961, 15.783178], [3.15894, 6.052104, 16.300645], [4.42353, 8.132839, 16.919518], [3.15894, 2.650113, 17.546011], [4.42353, 4.77967, 18.116128], [3.15894, 6.873918, 18.711357], [4.42353, 8.972831, 19.317715], [5.68812, 1.107482, 0.306869], [6.95271, 3.206395, 0.913228], [5.68812, 5.300643, 1.508456], [6.95271, 7.430201, 2.078573], [5.68812, 1.947474, 2.705067], [6.95271, 4.02821, 3.323939], [5.68812, 6.158352, 3.841406], [6.95271, 0.704688, 4.472964], [4.42353, 7.332763, 14.467547], [4.42353, 3.095107, 13.490438], [3.15894, 5.159107, 13.942937], [5.68812, 6.926762, 12.363475], [4.42353, 8.973816, 11.868933], [5.68812, 3.618457, 11.425226], [4.42353, 5.651525, 10.679329], [5.68812, 7.741264, 10.023437], [4.42353, 2.33905, 9.601147], [5.68812, 4.428788, 8.945255], [4.42353, 6.461857, 8.199358], [5.68812, 1.106497, 7.755652], [4.42353, 3.153552, 7.26111], [6.95271, 4.921206, 5.681647], [5.68812, 6.985206, 6.134146], [5.68812, 2.74755, 5.157038]]}, "relaxed_by_dft_angstrom": {"symbols": ["Cu", "Cu", "Cu", "Cu", "Cu", "Cu", "Cu", "Cu", "Cu", "Cu", "Cu", "Cu", "Cu", "Cu", "Cu", "Cu", "Cu", "Cu", "Cu", "Cu", "Cu", "Cu", "Cu", "Cu", "Cu", "Cu", "Cu", "Cu", "Cu", "Cu", "Cu", "Cu", "Cu", "Cu", "Cu", "Cu", "Cu", "Cu", "Cu", "Cu", "Cu", "Cu", "Cu", "Cu", "Cu", "Cu", "Cu", "Cu", "Cu", "Cu", "Cu", "Cu", "Cu", "Cu", "Cu", "Cu", "Cu", "Cu", "Cu", "Cu", "Cu", "Cu", "Cu", "Cu", "Cu", "Cu", "Cu", "Cu", "Cu", "Cu", "Cu", "Cu", "Cu", "Cu", "Cu", "Cu", "Cu", "Cu", "Cu", "Cu", "Cu", "Cu", "Cu", "Cu", "Cu", "Cu", "Cu", "Cu", "Cu", "Cu", "Cu", "Cu", "Cu", "Cu", "Cu", "Cu"], "cell": [[7.587539, 0.0, 0.0], [0.0, 7.587539, 0.0], [0.0, 2.402721, 19.598203]], "positions": [[5.68812, 9.375625, 15.15162], [6.95271, 3.921961, 15.783178], [5.68812, 6.052104, 16.300645], [6.95271, 8.132839, 16.919518], [5.68812, 2.650113, 17.546011], [6.95271, 4.77967, 18.116128], [5.68812, 6.873918, 18.711357], [6.95271, 8.972831, 19.317715], [0.629761, 1.107482, 0.306869], [1.894351, 3.206395, 0.913228], [0.629761, 5.300643, 1.508456], [1.894351, 7.430201, 2.078573], [0.629761, 1.947474, 2.705067], [1.894351, 4.02821, 3.323939], [0.629761, 6.158352, 3.841406], [1.894351, 0.704688, 4.472964], [6.95271, 7.332763, 14.467547], [6.95271, 3.095107, 13.490438], [5.68812, 5.159107, 13.942937], [0.629761, 6.926762, 12.363475], [6.95271, 8.973816, 11.868933], [0.629761, 3.618457, 11.425226], [6.95271, 5.651525, 10.679329], [0.629761, 7.741264, 10.023437], [6.95271, 2.33905, 9.601147], [0.629761, 4.428788, 8.945255], [6.95271, 6.461857, 8.199358], [0.629761, 1.106497, 7.755652], [6.95271, 3.153552, 7.26111], [1.894351, 4.921206, 5.681647], [0.629761, 6.985206, 6.134146], [0.629761, 2.74755, 5.157038], [0.629761, 9.375625, 15.15162], [1.894351, 3.921961, 15.783178], [0.629761, 6.052104, 16.300645], [1.894351, 8.132839, 16.919518], [0.629761, 2.650113, 17.546011], [1.894351, 4.77967, 18.116128], [0.629761, 6.873918, 18.711357], [1.894351, 8.972831, 19.317715], [3.15894, 1.107482, 0.306869], [4.42353, 3.206395, 0.913228], [3.15894, 5.300643, 1.508456], [4.42353, 7.430201, 2.078573], [3.15894, 1.947474, 2.705067], [4.42353, 4.02821, 3.323939], [3.15894, 6.158352, 3.841406], [4.42353, 0.704688, 4.472964], [1.894351, 7.332763, 14.467547], [1.894351, 3.095107, 13.490438], [0.629761, 5.159107, 13.942937], [3.15894, 6.926762, 12.363475], [1.894351, 8.973816, 11.868933], [3.15894, 3.618457, 11.425226], [1.894351, 5.651525, 10.679329], [3.15894, 7.741264, 10.023437], [1.894351, 2.33905, 9.601147], [3.15894, 4.428788, 8.945255], [1.894351, 6.461857, 8.199358], [3.15894, 1.106497, 7.755652], [1.894351, 3.153552, 7.26111], [4.42353, 4.921206, 5.681647], [3.15894, 6.985206, 6.134146], [3.15894, 2.74755, 5.157038], [3.15894, 9.375625, 15.15162], [4.42353, 3.921961, 15.783178], [3.15894, 6.052104, 16.300645], [4.42353, 8.132839, 16.919518], [3.15894, 2.650113, 17.546011], [4.42353, 4.77967, 18.116128], [3.15894, 6.873918, 18.711357], [4.42353, 8.972831, 19.317715], [5.68812, 1.107482, 0.306869], [6.95271, 3.206395, 0.913228], [5.68812, 5.300643, 1.508456], [6.95271, 7.430201, 2.078573], [5.68812, 1.947474, 2.705067], [6.95271, 4.02821, 3.323939], [5.68812, 6.158352, 3.841406], [6.95271, 0.704688, 4.472964], [4.42353, 7.332763, 14.467547], [4.42353, 3.095107, 13.490438], [3.15894, 5.159107, 13.942937], [5.68812, 6.926762, 12.363475], [4.42353, 8.973816, 11.868933], [5.68812, 3.618457, 11.425226], [4.42353, 5.651525, 10.679329], [5.68812, 7.741264, 10.023437], [4.42353, 2.33905, 9.601147], [5.68812, 4.428788, 8.945255], [4.42353, 6.461857, 8.199358], [5.68812, 1.106497, 7.755652], [4.42353, 3.153552, 7.26111], [6.95271, 4.921206, 5.681647], [5.68812, 6.985206, 6.134146], [5.68812, 2.74755, 5.157038]]}}, {"cell": "Σ9(221) tilt boundary with one Al", "site": "in place of one Cu, 0.0 Å from site 5, with like sites only 2.53 Å apart, 11 neighbours at 2.50–2.62 Å and the next at 3.04", "energy_from_the_grain_eV": -0.052, "k_mesh": [4, 4, 2], "energy_eV": -630502.3683834575, "stress_GPa": [[0.7239, -0.0, -0.0], [-0.0, -0.7444, -0.1386], [-0.0, -0.1386, -0.5891]], "total_site_moment_bohr_magnetons": 0.0, "start_made_by": "relaxation in the learned potential PET-OMat", "start_angstrom": {"symbols": ["Cu", "Cu", "Cu", "Cu", "Cu", "Cu", "Cu", "Cu", "Cu", "Cu", "Cu", "Cu", "Cu", "Cu", "Cu", "Cu", "Cu", "Cu", "Cu", "Cu", "Cu", "Cu", "Cu", "Cu", "Cu", "Cu", "Cu", "Cu", "Cu", "Cu", "Cu", "Cu", "Cu", "Cu", "Cu", "Cu", "Cu", "Cu", "Cu", "Cu", "Cu", "Cu", "Cu", "Cu", "Cu", "Cu", "Cu", "Cu", "Cu", "Cu", "Cu", "Cu", "Cu", "Cu", "Cu", "Cu", "Cu", "Cu", "Cu", "Cu", "Cu", "Cu", "Cu", "Cu", "Cu", "Cu", "Cu", "Cu", "Cu", "Cu", "Cu", "Cu", "Cu", "Cu", "Cu", "Cu", "Cu", "Cu", "Cu", "Cu", "Cu", "Cu", "Cu", "Cu", "Cu", "Cu", "Cu", "Cu", "Cu", "Cu", "Cu", "Cu", "Cu", "Cu", "Cu", "Al"], "cell": [[7.587539, 0.0, 0.0], [0.0, 7.587539, 0.0], [0.0, 2.402721, 19.598203]], "positions": [[5.689064, 9.378295, 15.153823], [6.953753, 3.925839, 15.78547], [5.689064, 6.052909, 16.303285], [6.953673, 8.134214, 16.920515], [5.689064, 2.651448, 17.545529], [6.953659, 4.779655, 18.11671], [5.689064, 6.873284, 18.709349], [6.953826, 8.9704, 19.313604], [0.631006, 1.106552, 0.306133], [1.895295, 3.206965, 0.911357], [0.632011, 5.29854, 1.505982], [1.895295, 7.42634, 2.07594], [0.634286, 1.946411, 2.69968], [1.895295, 4.02504, 3.325805], [0.634243, 6.154912, 3.841], [1.895295, 0.702445, 4.464349], [6.953776, 7.335197, 14.476432], [6.953965, 3.100259, 13.497526], [5.689064, 5.163853, 13.944367], [0.630938, 6.943339, 12.375183], [6.953276, 8.982853, 11.875729], [0.631176, 3.628817, 11.436709], [6.954252, 5.66405, 10.698054], [0.63024, 7.748651, 10.029328], [6.955085, 2.349115, 9.616514], [0.632634, 4.445824, 8.968807], [6.95402, 6.467079, 8.201487], [0.633092, 1.115983, 7.764047], [6.959976, 3.171809, 7.287461], [1.895295, 4.927917, 5.685666], [0.635376, 6.999466, 6.136918], [0.633878, 2.742201, 5.171965], [0.630908, 9.378433, 15.154625], [1.895295, 3.925659, 15.785823], [0.630725, 6.053344, 16.303379], [1.895295, 8.134215, 16.922409], [0.630394, 2.651812, 17.545931], [1.895295, 4.780377, 18.117328], [0.630599, 6.873657, 18.711492], [1.895295, 8.973278, 19.315485], [3.159583, 1.106552, 0.306133], [4.424064, 3.204436, 0.909714], [3.158578, 5.29854, 1.505982], [4.423593, 7.421344, 2.069956], [3.156303, 1.946411, 2.69968], [4.421773, 4.030028, 3.324349], [3.156347, 6.154912, 3.841], [4.41861, 0.689899, 4.456008], [1.895295, 7.335037, 14.477069], [1.895295, 3.099974, 13.49729], [0.630635, 5.164611, 13.942951], [3.159652, 6.943339, 12.375183], [1.895295, 8.984635, 11.872213], [3.159413, 3.628817, 11.436709], [1.895295, 5.666152, 10.699633], [3.160349, 7.748651, 10.029328], [1.895295, 2.349173, 9.609725], [3.157955, 4.445824, 8.968807], [1.895295, 6.469661, 8.205544], [3.157497, 1.115983, 7.764047], [1.895295, 3.174019, 7.280495], [4.419316, 4.935737, 5.694326], [3.155213, 6.999466, 6.136918], [3.156712, 2.742201, 5.171965], [3.159681, 9.378433, 15.154625], [4.424376, 3.925839, 15.78547], [3.159865, 6.053344, 16.303379], [4.424455, 8.134214, 16.920515], [3.160195, 2.651812, 17.545931], [4.424469, 4.779655, 18.11671], [3.15999, 6.873657, 18.711492], [4.424303, 8.9704, 19.313604], [5.689064, 1.105504, 0.30482], [6.954065, 3.204436, 0.909714], [5.689064, 5.296103, 1.503756], [6.954535, 7.421344, 2.069956], [5.689064, 1.943867, 2.700054], [6.956355, 4.030028, 3.324349], [5.689064, 6.152879, 3.841145], [6.959518, 0.689899, 4.456008], [4.424352, 7.335197, 14.476432], [4.424164, 3.100259, 13.497526], [3.159954, 5.164611, 13.942951], [5.689064, 6.940827, 12.376021], [4.424852, 8.982853, 11.875729], [5.689064, 3.629493, 11.437978], [4.423876, 5.66405, 10.698054], [5.689064, 7.745417, 10.034087], [4.423043, 2.349115, 9.616514], [5.689064, 4.443931, 8.969079], [4.424109, 6.467079, 8.201487], [5.689064, 1.114696, 7.777059], [4.418152, 3.171809, 7.287461], [6.958813, 4.935737, 5.694326], [5.689064, 7.005058, 6.137254], [5.689064, 2.721706, 5.189112]]}, "relaxed_by_dft_angstrom": {"symbols": ["Cu", "Cu", "Cu", "Cu", "Cu", "Cu", "Cu", "Cu", "Cu", "Cu", "Cu", "Cu", "Cu", "Cu", "Cu", "Cu", "Cu", "Cu", "Cu", "Cu", "Cu", "Cu", "Cu", "Cu", "Cu", "Cu", "Cu", "Cu", "Cu", "Cu", "Cu", "Cu", "Cu", "Cu", "Cu", "Cu", "Cu", "Cu", "Cu", "Cu", "Cu", "Cu", "Cu", "Cu", "Cu", "Cu", "Cu", "Cu", "Cu", "Cu", "Cu", "Cu", "Cu", "Cu", "Cu", "Cu", "Cu", "Cu", "Cu", "Cu", "Cu", "Cu", "Cu", "Cu", "Cu", "Cu", "Cu", "Cu", "Cu", "Cu", "Cu", "Cu", "Cu", "Cu", "Cu", "Cu", "Cu", "Cu", "Cu", "Cu", "Cu", "Cu", "Cu", "Cu", "Cu", "Cu", "Cu", "Cu", "Cu", "Cu", "Cu", "Cu", "Cu", "Cu", "Cu", "Al"], "cell": [[7.587539, 0.0, 0.0], [0.0, 7.587539, 0.0], [0.0, 2.402721, 19.598203]], "positions": [[5.689064, 9.38387, 15.154424], [6.953667, 3.926189, 15.784071], [5.689064, 6.052697, 16.306294], [6.953815, 8.137678, 16.919566], [5.689064, 2.652944, 17.542547], [6.953591, 4.780707, 18.118608], [5.689064, 6.873984, 18.706645], [6.953469, 8.971779, 19.312779], [0.630996, 1.104761, 0.303952], [1.895295, 3.204194, 0.912409], [0.631718, 5.296735, 1.501166], [1.895295, 7.426642, 2.07658], [0.633819, 1.943283, 2.69949], [1.895295, 4.026224, 3.319253], [0.634817, 6.152435, 3.838712], [1.895295, 0.692748, 4.462018], [6.953361, 7.333728, 14.485729], [6.954461, 3.107459, 13.494011], [5.689064, 5.169165, 13.952392], [0.630163, 6.948032, 12.379868], [6.953246, 8.9884, 11.870978], [0.631174, 3.627122, 11.427821], [6.954142, 5.667836, 10.69942], [0.62983, 7.750832, 10.034891], [6.954591, 2.347839, 9.612487], [0.634076, 4.446098, 8.977028], [6.953285, 6.469165, 8.211338], [0.63217, 1.111781, 7.770849], [6.965979, 3.17852, 7.290069], [1.895295, 4.919738, 5.673655], [0.637222, 6.989484, 6.142258], [0.638291, 2.741278, 5.163386], [0.630938, 9.3833, 15.154553], [1.895295, 3.926194, 15.784571], [0.630839, 6.053281, 16.307548], [1.895295, 8.13773, 16.922452], [0.630514, 2.65291, 17.543307], [1.895295, 4.780971, 18.119721], [0.630262, 6.874125, 18.709536], [1.895295, 8.974267, 19.316305], [3.159593, 1.104761, 0.303952], [4.42455, 3.202262, 0.911668], [3.158871, 5.296735, 1.501166], [4.42354, 7.419681, 2.069305], [3.156771, 1.943283, 2.69949], [4.421835, 4.028685, 3.319053], [3.155773, 6.152435, 3.838712], [4.414869, 0.677936, 4.452236], [1.895295, 7.333475, 14.486206], [1.895295, 3.10706, 13.493893], [0.630649, 5.170095, 13.95445], [3.160426, 6.948032, 12.379868], [1.895295, 8.989139, 11.868332], [3.159415, 3.627122, 11.427821], [1.895295, 5.669437, 10.704062], [3.160759, 7.750832, 10.034891], [1.895295, 2.347436, 9.606578], [3.156514, 4.446098, 8.977028], [1.895295, 6.474197, 8.219115], [3.15842, 1.111781, 7.770849], [1.895295, 3.172837, 7.281258], [4.418633, 4.932379, 5.679688], [3.153367, 6.989484, 6.142258], [3.152298, 2.741278, 5.163386], [3.159651, 9.3833, 15.154553], [4.424462, 3.926189, 15.784071], [3.15975, 6.053281, 16.307548], [4.424313, 8.137678, 16.919566], [3.160076, 2.65291, 17.543307], [4.424537, 4.780707, 18.118608], [3.160327, 6.874125, 18.709536], [4.424659, 8.971779, 19.312779], [5.689064, 1.103415, 0.302783], [6.953578, 3.202262, 0.911668], [5.689064, 5.293283, 1.498795], [6.954589, 7.419681, 2.069305], [5.689064, 1.937218, 2.699296], [6.956294, 4.028685, 3.319053], [5.689064, 6.151729, 3.837094], [6.963259, 0.677936, 4.452236], [4.424768, 7.333728, 14.485729], [4.423667, 3.107459, 13.494011], [3.159941, 5.170095, 13.95445], [5.689064, 6.946436, 12.378159], [4.424882, 8.9884, 11.870978], [5.689064, 3.627746, 11.428784], [4.423986, 5.667836, 10.69942], [5.689064, 7.749723, 10.033877], [4.423538, 2.347839, 9.612487], [5.689064, 4.442714, 8.976366], [4.424844, 6.469165, 8.211338], [5.689064, 1.118449, 7.774454], [4.412149, 3.17852, 7.290069], [6.959495, 4.932379, 5.679688], [5.689064, 6.999733, 6.139581], [5.689064, 2.712105, 5.191283]]}}, {"cell": "Σ9(221) tilt boundary with one Al", "site": "in place of one Cu, 0.1 Å from site 4, with like sites only 2.53 Å apart, 11 neighbours at 2.39–2.88 Å and the next at 3.44", "energy_from_the_grain_eV": 0.01, "k_mesh": [4, 4, 2], "energy_eV": -630502.3065013193, "stress_GPa": [[0.7591, -0.0, -0.0], [-0.0, -0.7587, 0.0105], [-0.0, 0.0105, -0.5514]], "total_site_moment_bohr_magnetons": 0.0, "start_made_by": "relaxation in the learned potential PET-OMat", "start_angstrom": {"symbols": ["Cu", "Cu", "Cu", "Cu", "Cu", "Cu", "Cu", "Cu", "Cu", "Cu", "Cu", "Cu", "Cu", "Cu", "Cu", "Cu", "Cu", "Cu", "Cu", "Cu", "Cu", "Cu", "Cu", "Cu", "Cu", "Cu", "Cu", "Cu", "Cu", "Cu", "Cu", "Cu", "Cu", "Cu", "Cu", "Cu", "Cu", "Cu", "Cu", "Cu", "Cu", "Cu", "Cu", "Cu", "Cu", "Cu", "Cu", "Cu", "Cu", "Cu", "Cu", "Cu", "Cu", "Cu", "Cu", "Cu", "Cu", "Cu", "Cu", "Cu", "Cu", "Al", "Cu", "Cu", "Cu", "Cu", "Cu", "Cu", "Cu", "Cu", "Cu", "Cu", "Cu", "Cu", "Cu", "Cu", "Cu", "Cu", "Cu", "Cu", "Cu", "Cu", "Cu", "Cu", "Cu", "Cu", "Cu", "Cu", "Cu", "Cu", "Cu", "Cu", "Cu", "Cu", "Cu", "Cu"], "cell": [[7.587539, 0.0, 0.0], [0.0, 7.587539, 0.0], [0.0, 2.402721, 19.598203]], "positions": [[5.68914, 9.378654, 15.15567], [6.953848, 3.926093, 15.787272], [5.68904, 6.057402, 16.303169], [6.953665, 8.137006, 16.921878], [5.689216, 2.654868, 17.547667], [6.953248, 4.785446, 18.11662], [5.688791, 6.879943, 18.712363], [6.953893, 8.977552, 19.317555], [0.630705, 1.114466, 0.304157], [1.895302, 3.213796, 0.910358], [0.630705, 5.306199, 1.510381], [1.894995, 7.43604, 2.074353], [0.630705, 1.957477, 2.696897], [1.892443, 4.032227, 3.32619], [0.630705, 6.167416, 3.840262], [1.892761, 0.717296, 4.456718], [6.953779, 7.336257, 14.470644], [6.954407, 3.097694, 13.49761], [5.68916, 5.160677, 13.949839], [0.630705, 6.925674, 12.368143], [6.95341, 8.972636, 11.881114], [0.630705, 3.61955, 11.435031], [6.953807, 5.650159, 10.684379], [0.630705, 7.740697, 10.032912], [6.954201, 2.34072, 9.616049], [0.630705, 4.426678, 8.955386], [6.957966, 6.459238, 8.203074], [0.630705, 1.108586, 7.771625], [6.956222, 3.153386, 7.269865], [1.88405, 4.934225, 5.695007], [0.630705, 7.013353, 6.130583], [0.630705, 2.749459, 5.160558], [0.630705, 9.378259, 15.155766], [1.895101, 3.926093, 15.787272], [0.630705, 6.056861, 16.302793], [1.895283, 8.137006, 16.921878], [0.630705, 2.654752, 17.547341], [1.895701, 4.785446, 18.11662], [0.630705, 6.879834, 18.712181], [1.895056, 8.977552, 19.317555], [3.160066, 1.112677, 0.306004], [4.424474, 3.210628, 0.906498], [3.159779, 5.306013, 1.507766], [4.424474, 7.433637, 2.076497], [3.159093, 1.955596, 2.698487], [4.424474, 4.031124, 3.3216], [3.157057, 6.160884, 3.845081], [4.424474, 0.720304, 4.459906], [1.89517, 7.336257, 14.470644], [1.894541, 3.097694, 13.49761], [0.630705, 5.161582, 13.947621], [3.159023, 6.922702, 12.370213], [1.895538, 8.972636, 11.881114], [3.159214, 3.620846, 11.43763], [1.895141, 5.650159, 10.684379], [3.159524, 7.736811, 10.038884], [1.894748, 2.34072, 9.616049], [3.161345, 4.426559, 8.95252], [1.890983, 6.459238, 8.203074], [3.152635, 1.102546, 7.786619], [1.892726, 3.153386, 7.269865], [4.424474, 4.939087, 5.744908], [3.149568, 7.019234, 6.133268], [3.158098, 2.750078, 5.166396], [3.159808, 9.378654, 15.15567], [4.424474, 3.92578, 15.787225], [3.159909, 6.057402, 16.303169], [4.424474, 8.13716, 16.921314], [3.159733, 2.654868, 17.547667], [4.424474, 4.78455, 18.114916], [3.160158, 6.879943, 18.712363], [4.424474, 8.977854, 19.316425], [5.688883, 1.112677, 0.306004], [6.953646, 3.213796, 0.910358], [5.689169, 5.306013, 1.507766], [6.953954, 7.43604, 2.074353], [5.689856, 1.955596, 2.698487], [6.956505, 4.032227, 3.32619], [5.691891, 6.160884, 3.845081], [6.956187, 0.717296, 4.456718], [4.424474, 7.336746, 14.470289], [4.424474, 3.098987, 13.497832], [3.159788, 5.160677, 13.949839], [5.689925, 6.922702, 12.370213], [4.424474, 8.970032, 11.887961], [5.689734, 3.620846, 11.43763], [4.424474, 5.649557, 10.685463], [5.689425, 7.736811, 10.038884], [4.424474, 2.337094, 9.626502], [5.687603, 4.426559, 8.95252], [4.424474, 6.46406, 8.19898], [5.696314, 1.102546, 7.786619], [4.424474, 3.121139, 7.280349], [6.964898, 4.934225, 5.695007], [5.699381, 7.019234, 6.133268], [5.690851, 2.750078, 5.166396]]}, "relaxed_by_dft_angstrom": {"symbols": ["Cu", "Cu", "Cu", "Cu", "Cu", "Cu", "Cu", "Cu", "Cu", "Cu", "Cu", "Cu", "Cu", "Cu", "Cu", "Cu", "Cu", "Cu", "Cu", "Cu", "Cu", "Cu", "Cu", "Cu", "Cu", "Cu", "Cu", "Cu", "Cu", "Cu", "Cu", "Cu", "Cu", "Cu", "Cu", "Cu", "Cu", "Cu", "Cu", "Cu", "Cu", "Cu", "Cu", "Cu", "Cu", "Cu", "Cu", "Cu", "Cu", "Cu", "Cu", "Cu", "Cu", "Cu", "Cu", "Cu", "Cu", "Cu", "Cu", "Cu", "Cu", "Al", "Cu", "Cu", "Cu", "Cu", "Cu", "Cu", "Cu", "Cu", "Cu", "Cu", "Cu", "Cu", "Cu", "Cu", "Cu", "Cu", "Cu", "Cu", "Cu", "Cu", "Cu", "Cu", "Cu", "Cu", "Cu", "Cu", "Cu", "Cu", "Cu", "Cu", "Cu", "Cu", "Cu", "Cu"], "cell": [[7.587539, 0.0, 0.0], [0.0, 7.587539, 0.0], [0.0, 2.402721, 19.598203]], "positions": [[5.688842, 9.384446, 15.154144], [6.954135, 3.926603, 15.78701], [5.689002, 6.058447, 16.30767], [6.953547, 8.140622, 16.920794], [5.689376, 2.654886, 17.544443], [6.953271, 4.785824, 18.118726], [5.688527, 6.880779, 18.710685], [6.953735, 8.977863, 19.317787], [0.630705, 1.111349, 0.302146], [1.895844, 3.211694, 0.909972], [0.630705, 5.303652, 1.50613], [1.89539, 7.435031, 2.075008], [0.630705, 1.955512, 2.693003], [1.893243, 4.033772, 3.31869], [0.630705, 6.169723, 3.837974], [1.892225, 0.712741, 4.452474], [6.954234, 7.336406, 14.477431], [6.954981, 3.106802, 13.494081], [5.68989, 5.167252, 13.965081], [0.630705, 6.923625, 12.367203], [6.953477, 8.976851, 11.879897], [0.630705, 3.620954, 11.425726], [6.953482, 5.650037, 10.675467], [0.630705, 7.746206, 10.040295], [6.954463, 2.342252, 9.614071], [0.630705, 4.423269, 8.948932], [6.958247, 6.464919, 8.217477], [0.630705, 1.104821, 7.779411], [6.95426, 3.145755, 7.261059], [1.879348, 4.928029, 5.67903], [0.630705, 7.007119, 6.134353], [0.630705, 2.749697, 5.146495], [0.630705, 9.383343, 15.155346], [1.894813, 3.926603, 15.78701], [0.630705, 6.057687, 16.306512], [1.895402, 8.140622, 16.920794], [0.630705, 2.655141, 17.544525], [1.895677, 4.785824, 18.118726], [0.630705, 6.880098, 18.70983], [1.895213, 8.977863, 19.317787], [3.160636, 1.109877, 0.303443], [4.424474, 3.209866, 0.908618], [3.160083, 5.305085, 1.505686], [4.424474, 7.431384, 2.078877], [3.159887, 1.952732, 2.695715], [4.424474, 4.032898, 3.319102], [3.157869, 6.162249, 3.847473], [4.424474, 0.71856, 4.457404], [1.894715, 7.336406, 14.477431], [1.893967, 3.106802, 13.494081], [0.630705, 5.168063, 13.96065], [3.157992, 6.920166, 12.371852], [1.895471, 8.976851, 11.879897], [3.1586, 3.620973, 11.428903], [1.895466, 5.650037, 10.675467], [3.160347, 7.739435, 10.049807], [1.894485, 2.342252, 9.614071], [3.162735, 4.421314, 8.947639], [1.890702, 6.464919, 8.217477], [3.150743, 1.092747, 7.804733], [1.894689, 3.145755, 7.261059], [4.424474, 4.937496, 5.76377], [3.14441, 7.022569, 6.138681], [3.156744, 2.753873, 5.151934], [3.160107, 9.384446, 15.154144], [4.424474, 3.926469, 15.788285], [3.159946, 6.058447, 16.30767], [4.424474, 8.14118, 16.919678], [3.159572, 2.654886, 17.544443], [4.424474, 4.785501, 18.117791], [3.160421, 6.880779, 18.710685], [4.424474, 8.978651, 19.316599], [5.688313, 1.109877, 0.303443], [6.953105, 3.211694, 0.909972], [5.688866, 5.305085, 1.505686], [6.953559, 7.435031, 2.075008], [5.689061, 1.952732, 2.695715], [6.955706, 4.033772, 3.31869], [5.691079, 6.162249, 3.847473], [6.956724, 0.712741, 4.452474], [4.424474, 7.33643, 14.476698], [4.424474, 3.1112, 13.49481], [3.159058, 5.167252, 13.965081], [5.690957, 6.920166, 12.371852], [4.424474, 8.973173, 11.893858], [5.690348, 3.620973, 11.428903], [4.424474, 5.649313, 10.678372], [5.688602, 7.739435, 10.049807], [4.424474, 2.33451, 9.631661], [5.686214, 4.421314, 8.947639], [4.424474, 6.463992, 8.209628], [5.698205, 1.092747, 7.804733], [4.424474, 3.094157, 7.281409], [6.9696, 4.928029, 5.67903], [5.704538, 7.022569, 6.138681], [5.692205, 2.753873, 5.151934]]}}, {"cell": "Σ9(221) tilt boundary with one Al", "site": "in place of one Cu, 0.0 Å from site 8, with like sites only 2.53 Å apart, 11 neighbours at 2.48–2.59 Å and the next at 3.51", "energy_from_the_grain_eV": 0.025, "k_mesh": [4, 4, 2], "energy_eV": -630502.2930610328, "stress_GPa": [[0.6706, -0.0, -0.0], [-0.0, -0.9276, -0.0903], [-0.0, -0.0903, -0.4668]], "total_site_moment_bohr_magnetons": 0.0, "start_made_by": "relaxation in the learned potential PET-OMat", "start_angstrom": {"symbols": ["Cu", "Cu", "Cu", "Cu", "Cu", "Cu", "Cu", "Cu", "Cu", "Cu", "Cu", "Cu", "Cu", "Cu", "Cu", "Al", "Cu", "Cu", "Cu", "Cu", "Cu", "Cu", "Cu", "Cu", "Cu", "Cu", "Cu", "Cu", "Cu", "Cu", "Cu", "Cu", "Cu", "Cu", "Cu", "Cu", "Cu", "Cu", "Cu", "Cu", "Cu", "Cu", "Cu", "Cu", "Cu", "Cu", "Cu", "Cu", "Cu", "Cu", "Cu", "Cu", "Cu", "Cu", "Cu", "Cu", "Cu", "Cu", "Cu", "Cu", "Cu", "Cu", "Cu", "Cu", "Cu", "Cu", "Cu", "Cu", "Cu", "Cu", "Cu", "Cu", "Cu", "Cu", "Cu", "Cu", "Cu", "Cu", "Cu", "Cu", "Cu", "Cu", "Cu", "Cu", "Cu", "Cu", "Cu", "Cu", "Cu", "Cu", "Cu", "Cu", "Cu", "Cu", "Cu", "Cu"], "cell": [[7.587539, 0.0, 0.0], [0.0, 7.587539, 0.0], [0.0, 2.402721, 19.598203]], "positions": [[5.689064, 9.382448, 15.153922], [6.953538, 3.929053, 15.786132], [5.689064, 6.058431, 16.303583], [6.954133, 8.139489, 16.920486], [5.689064, 2.65629, 17.547864], [6.953391, 4.785306, 18.117463], [5.689064, 6.881526, 18.710556], [6.953954, 8.97761, 19.317653], [0.629988, 1.11103, 0.305181], [1.895295, 3.208568, 0.907712], [0.630272, 5.30243, 1.505544], [1.895295, 7.429697, 2.074733], [0.625605, 1.952642, 2.700979], [1.895295, 4.034606, 3.316901], [0.626102, 6.153494, 3.844955], [1.895295, 0.716001, 4.504978], [6.953691, 7.339595, 14.472261], [6.953285, 3.103985, 13.494938], [5.689064, 5.166468, 13.946857], [0.630914, 6.934901, 12.370493], [6.95391, 8.979883, 11.878221], [0.630684, 3.620024, 11.430034], [6.953841, 5.654621, 10.693028], [0.630042, 7.746141, 10.034374], [6.953927, 2.340251, 9.607977], [0.63071, 4.430472, 8.956118], [6.950883, 6.46269, 8.220266], [0.628348, 1.10597, 7.7626], [6.951555, 3.157869, 7.271604], [1.895295, 4.916692, 5.688724], [0.623833, 6.967716, 6.154768], [0.622653, 2.767242, 5.159172], [0.630608, 9.38297, 15.153099], [1.895295, 3.928635, 15.784713], [0.630439, 6.05832, 16.302191], [1.895295, 8.138096, 16.917521], [0.630795, 2.656038, 17.54621], [1.895295, 4.784911, 18.11485], [0.630771, 6.878564, 18.710771], [1.895295, 8.975117, 19.311896], [3.160602, 1.11103, 0.305181], [4.42662, 3.211672, 0.910246], [3.160317, 5.30243, 1.505544], [4.427583, 7.431062, 2.079237], [3.164985, 1.952642, 2.700979], [4.429118, 4.032979, 3.319656], [3.164488, 6.153494, 3.844955], [4.427058, 0.707414, 4.487491], [1.895295, 7.339401, 14.471208], [1.895295, 3.103563, 13.493817], [0.630543, 5.166186, 13.945453], [3.159675, 6.934901, 12.370493], [1.895295, 8.979846, 11.87672], [3.159905, 3.620024, 11.430034], [1.895295, 5.654442, 10.691949], [3.160547, 7.746141, 10.034374], [1.895295, 2.339803, 9.60705], [3.15988, 4.430472, 8.956118], [1.895295, 6.463705, 8.219979], [3.162242, 1.10597, 7.7626], [1.895295, 3.154318, 7.270263], [4.430639, 4.918686, 5.685559], [3.166756, 6.967716, 6.154768], [3.167937, 2.767242, 5.159172], [3.159981, 9.38297, 15.153099], [4.42459, 3.929053, 15.786132], [3.16015, 6.05832, 16.302191], [4.423995, 8.139489, 16.920486], [3.159794, 2.656038, 17.54621], [4.424737, 4.785306, 18.117463], [3.159819, 6.878564, 18.710771], [4.424175, 8.97761, 19.317653], [5.689064, 1.112803, 0.309424], [6.951509, 3.211672, 0.910246], [5.689064, 5.305589, 1.508858], [6.950546, 7.431062, 2.079237], [5.689064, 1.948772, 2.708395], [6.94901, 4.032979, 3.319656], [5.689064, 6.161632, 3.847888], [6.95107, 0.707414, 4.487491], [4.424437, 7.339595, 14.472261], [4.424843, 3.103985, 13.494938], [3.160046, 5.166186, 13.945453], [5.689064, 6.935015, 12.371177], [4.424218, 8.979883, 11.878221], [5.689064, 3.620271, 11.430537], [4.424287, 5.654621, 10.693028], [5.689064, 7.747068, 10.035848], [4.424202, 2.340251, 9.607977], [5.689064, 4.430282, 8.959406], [4.427245, 6.46269, 8.220266], [5.689064, 1.107725, 7.763647], [4.426573, 3.157869, 7.271604], [6.947489, 4.918686, 5.685559], [5.689064, 6.980914, 6.149391], [5.689064, 2.753845, 5.160133]]}, "relaxed_by_dft_angstrom": {"symbols": ["Cu", "Cu", "Cu", "Cu", "Cu", "Cu", "Cu", "Cu", "Cu", "Cu", "Cu", "Cu", "Cu", "Cu", "Cu", "Al", "Cu", "Cu", "Cu", "Cu", "Cu", "Cu", "Cu", "Cu", "Cu", "Cu", "Cu", "Cu", "Cu", "Cu", "Cu", "Cu", "Cu", "Cu", "Cu", "Cu", "Cu", "Cu", "Cu", "Cu", "Cu", "Cu", "Cu", "Cu", "Cu", "Cu", "Cu", "Cu", "Cu", "Cu", "Cu", "Cu", "Cu", "Cu", "Cu", "Cu", "Cu", "Cu", "Cu", "Cu", "Cu", "Cu", "Cu", "Cu", "Cu", "Cu", "Cu", "Cu", "Cu", "Cu", "Cu", "Cu", "Cu", "Cu", "Cu", "Cu", "Cu", "Cu", "Cu", "Cu", "Cu", "Cu", "Cu", "Cu", "Cu", "Cu", "Cu", "Cu", "Cu", "Cu", "Cu", "Cu", "Cu", "Cu", "Cu", "Cu"], "cell": [[7.587539, 0.0, 0.0], [0.0, 7.587539, 0.0], [0.0, 2.402721, 19.598203]], "positions": [[5.689064, 9.387636, 15.154419], [6.95354, 3.929364, 15.785645], [5.689064, 6.05822, 16.308144], [6.95415, 8.142861, 16.920389], [5.689064, 2.656768, 17.545682], [6.953176, 4.785725, 18.12011], [5.689064, 6.883112, 18.709155], [6.954108, 8.979767, 19.31856], [0.630411, 1.109473, 0.304328], [1.895295, 3.205907, 0.908471], [0.630816, 5.302379, 1.501541], [1.895295, 7.428709, 2.076905], [0.62403, 1.950781, 2.698878], [1.895295, 4.035346, 3.310715], [0.624639, 6.150363, 3.845139], [1.895295, 0.709397, 4.512345], [6.953411, 7.338519, 14.481073], [6.953035, 3.112626, 13.491741], [5.689064, 5.172639, 13.958922], [0.6305, 6.93755, 12.373084], [6.95372, 8.984985, 11.87549], [0.630069, 3.617448, 11.419293], [6.953908, 5.656146, 10.691426], [0.629837, 7.750576, 10.040124], [6.953397, 2.338515, 9.602872], [0.63013, 4.42863, 8.95616], [6.950347, 6.467854, 8.236669], [0.629643, 1.102535, 7.766285], [6.950964, 3.154163, 7.267801], [1.895295, 4.911122, 5.673579], [0.619794, 6.951913, 6.165635], [0.619666, 2.772754, 5.147402], [0.630705, 9.387551, 15.15277], [1.895295, 3.927986, 15.782692], [0.630183, 6.057746, 16.306182], [1.895295, 8.141483, 16.917092], [0.630963, 2.65696, 17.543682], [1.895295, 4.785582, 18.115157], [0.630966, 6.879758, 18.708663], [1.895295, 8.977033, 19.312625], [3.160179, 1.109473, 0.304328], [4.426574, 3.211087, 0.910461], [3.159773, 5.302379, 1.501541], [4.426558, 7.431346, 2.082527], [3.166559, 1.950781, 2.698878], [4.429732, 4.034473, 3.31223], [3.16595, 6.150363, 3.845139], [4.429672, 0.700648, 4.489167], [1.895295, 7.337687, 14.480178], [1.895295, 3.111359, 13.48881], [0.631248, 5.17199, 13.956851], [3.16009, 6.93755, 12.373084], [1.895295, 8.983946, 11.871791], [3.16052, 3.617448, 11.419293], [1.895295, 5.654883, 10.691562], [3.160752, 7.750576, 10.040124], [1.895295, 2.339792, 9.601293], [3.160459, 4.42863, 8.95616], [1.895295, 6.468408, 8.23681], [3.160946, 1.102535, 7.766285], [1.895295, 3.15425, 7.264972], [4.431608, 4.91027, 5.671953], [3.170795, 6.951913, 6.165635], [3.170923, 2.772754, 5.147402], [3.159885, 9.387551, 15.15277], [4.424588, 3.929364, 15.785645], [3.160407, 6.057746, 16.306182], [4.423978, 8.142861, 16.920389], [3.159626, 2.65696, 17.543682], [4.424952, 4.785725, 18.12011], [3.159623, 6.879758, 18.708663], [4.42402, 8.979767, 19.31856], [5.689064, 1.110306, 0.309231], [6.951554, 3.211087, 0.910461], [5.689064, 5.307202, 1.504515], [6.95157, 7.431346, 2.082527], [5.689064, 1.947158, 2.707309], [6.948397, 4.034473, 3.31223], [5.689064, 6.160357, 3.848296], [6.948457, 0.700648, 4.489167], [4.424718, 7.338519, 14.481073], [4.425094, 3.112626, 13.491741], [3.159342, 5.17199, 13.956851], [5.689064, 6.937434, 12.374513], [4.424408, 8.984985, 11.87549], [5.689064, 3.617689, 11.419918], [4.424221, 5.656146, 10.691426], [5.689064, 7.750797, 10.043258], [4.424732, 2.338515, 9.602872], [5.689064, 4.428629, 8.95982], [4.427781, 6.467854, 8.236669], [5.689064, 1.102031, 7.767861], [4.427164, 3.154163, 7.267801], [6.946521, 4.91027, 5.671953], [5.689064, 6.966641, 6.156415], [5.689064, 2.756071, 5.148108]]}}, {"cell": "clean Σ5(100) twist boundary", "dft_version": "0.2.0", "k_mesh": [4, 4, 2], "energy_eV": -663116.5369925527, "stress_GPa": [[1.9178, -0.0, -0.0], [-0.0, 1.9178, -0.0], [-0.0, -0.0, 0.3681]], "total_site_moment_bohr_magnetons": 0.0, "start_made_by": "relaxation in the learned potential PET-OMat", "start_angstrom": {"symbols": ["Cu", "Cu", "Cu", "Cu", "Cu", "Cu", "Cu", "Cu", "Cu", "Cu", "Cu", "Cu", "Cu", "Cu", "Cu", "Cu", "Cu", "Cu", "Cu", "Cu", "Cu", "Cu", "Cu", "Cu", "Cu", "Cu", "Cu", "Cu", "Cu", "Cu", "Cu", "Cu", "Cu", "Cu", "Cu", "Cu", "Cu", "Cu", "Cu", "Cu", "Cu", "Cu", "Cu", "Cu", "Cu", "Cu", "Cu", "Cu", "Cu", "Cu", "Cu", "Cu", "Cu", "Cu", "Cu", "Cu", "Cu", "Cu", "Cu", "Cu", "Cu", "Cu", "Cu", "Cu", "Cu", "Cu", "Cu", "Cu", "Cu", "Cu", "Cu", "Cu", "Cu", "Cu", "Cu", "Cu", "Cu", "Cu", "Cu", "Cu", "Cu", "Cu", "Cu", "Cu", "Cu", "Cu", "Cu", "Cu", "Cu", "Cu", "Cu", "Cu", "Cu", "Cu", "Cu", "Cu", "Cu", "Cu", "Cu", "Cu"], "cell": [[7.587539, -2.52918, 0.0], [2.52918, 7.587539, 0.0], [0.0, 0.0, 18.470154]], "positions": [[7.261656, 2.404228, 14.941692], [2.287667, 2.34322, 14.941692], [2.275986, 4.945088, 14.718425], [9.851844, 5.017777, 14.941692], [7.407034, -0.10159, 14.941692], [8.618643, 3.662441, 16.676034], [3.520868, 3.698556, 16.676034], [6.051698, 1.131611, 16.676034], [1.011396, 1.151319, 16.74681], [8.616992, 1.171027, 16.676034], [9.851674, 4.936952, 0.010568], [7.326209, -0.10142, 0.010568], [7.342481, 2.404058, 0.010568], [2.287837, 2.424045, 0.010568], [2.275986, 4.945088, 0.010568], [1.011396, 1.151319, 1.74448], [8.616992, 1.171027, 1.815255], [8.618643, 3.662441, 1.815255], [3.520868, 3.698556, 1.815255], [6.051698, 1.131611, 1.815255], [2.287667, 2.34322, 3.549598], [2.275986, 4.945088, 3.772865], [4.793484, 2.488598, 3.549598], [7.407034, -0.10159, 3.549598], [7.261656, 2.404228, 3.549598], [8.144241, 2.110033, 12.784675], [2.581862, 3.225805, 12.784675], [9.557648, 4.135192, 12.784675], [6.524449, 0.192605, 12.784675], [1.011396, 1.151319, 13.007942], [2.275986, 4.945088, 10.979556], [4.32593, 3.430202, 11.050332], [6.320052, 1.936674, 11.050332], [8.348638, 0.365964, 11.050332], [7.81358, 3.930795, 11.050332], [6.58921, 0.144246, 9.245645], [1.011396, 1.151319, 9.245645], [8.07948, 2.158392, 9.245645], [2.533503, 3.161043, 9.245645], [9.606008, 4.199954, 9.245645], [8.348638, 0.365964, 7.440958], [2.755221, 1.401616, 7.440958], [2.275986, 4.945088, 7.511734], [4.32593, 3.430202, 7.440958], [6.320052, 1.936674, 7.440958], [2.581862, 3.225805, 5.706615], [9.557648, 4.135192, 5.706615], [6.524449, 0.192605, 5.706615], [1.011396, 1.151319, 5.483348], [8.144241, 2.110033, 5.706615], [2.203297, -0.124952, 14.941692], [7.346026, 4.872399, 14.941692], [4.805165, -0.113271, 14.718425], [4.793484, 2.488598, 14.941692], [4.877854, 4.956769, 14.941692], [3.560284, 1.133261, 16.676034], [6.050047, -1.359803, 16.676034], [3.522518, 6.18997, 16.676034], [6.069755, 3.680498, 16.74681], [6.087813, 6.229386, 16.676034], [4.793315, 2.407773, 0.010568], [4.797029, 4.956939, 0.010568], [2.284122, -0.125121, 0.010568], [7.346196, 4.953224, 0.010568], [4.805165, -0.113271, 0.010568], [6.069755, 3.680498, 1.74448], [6.087813, 6.229386, 1.815255], [3.560284, 1.133261, 1.815255], [6.050047, -1.359803, 1.815255], [3.522518, 6.18997, 1.815255], [7.346026, 4.872399, 3.549598], [4.805165, -0.113271, 3.772865], [9.851844, 5.017777, 3.549598], [4.877854, 4.956769, 3.549598], [2.203297, -0.124952, 3.549598], [3.085882, -0.419147, 12.784675], [7.640221, 5.754985, 12.784675], [4.499289, 1.606012, 12.784675], [3.995269, 5.250964, 12.784675], [6.069755, 3.680498, 13.007942], [4.805165, -0.113271, 10.979556], [6.85511, -1.628157, 11.050332], [3.790872, 6.995033, 11.050332], [5.819459, 5.424323, 11.050332], [2.755221, 1.401616, 11.050332], [4.060031, 5.202605, 9.245645], [6.069755, 3.680498, 9.245645], [3.021121, -0.370788, 9.245645], [7.591862, 5.690223, 9.245645], [4.547649, 1.670774, 9.245645], [5.819459, 5.424323, 7.440958], [7.81358, 3.930795, 7.440958], [4.805165, -0.113271, 7.511734], [6.85511, -1.628157, 7.440958], [3.790872, 6.995033, 7.440958], [7.640221, 5.754985, 5.706615], [4.499289, 1.606012, 5.706615], [3.995269, 5.250964, 5.706615], [6.069755, 3.680498, 5.483348], [3.085882, -0.419147, 5.706615]]}, "relaxed_by_dft_angstrom": {"symbols": ["Cu", "Cu", "Cu", "Cu", "Cu", "Cu", "Cu", "Cu", "Cu", "Cu", "Cu", "Cu", "Cu", "Cu", "Cu", "Cu", "Cu", "Cu", "Cu", "Cu", "Cu", "Cu", "Cu", "Cu", "Cu", "Cu", "Cu", "Cu", "Cu", "Cu", "Cu", "Cu", "Cu", "Cu", "Cu", "Cu", "Cu", "Cu", "Cu", "Cu", "Cu", "Cu", "Cu", "Cu", "Cu", "Cu", "Cu", "Cu", "Cu", "Cu", "Cu", "Cu", "Cu", "Cu", "Cu", "Cu", "Cu", "Cu", "Cu", "Cu", "Cu", "Cu", "Cu", "Cu", "Cu", "Cu", "Cu", "Cu", "Cu", "Cu", "Cu", "Cu", "Cu", "Cu", "Cu", "Cu", "Cu", "Cu", "Cu", "Cu", "Cu", "Cu", "Cu", "Cu", "Cu", "Cu", "Cu", "Cu", "Cu", "Cu", "Cu", "Cu", "Cu", "Cu", "Cu", "Cu", "Cu", "Cu", "Cu", "Cu"], "cell": [[7.587539, -2.52918, 0.0], [2.52918, 7.587539, 0.0], [0.0, 0.0, 18.470154]], "positions": [[7.261656, 2.404228, 14.941692], [2.287667, 2.34322, 14.941692], [2.275986, 4.945088, 14.718425], [9.851844, 5.017777, 14.941692], [7.407034, -0.10159, 14.941692], [8.618643, 3.662441, 16.676035], [3.520868, 3.698556, 16.676035], [6.051698, 1.131611, 16.676035], [1.011396, 1.151319, 16.74681], [8.616992, 1.171027, 16.676035], [9.851674, 4.936952, 0.010568], [7.326209, -0.10142, 0.010568], [7.342481, 2.404058, 0.010568], [2.287836, 2.424045, 0.010568], [2.275986, 4.945088, 0.010568], [1.011396, 1.151319, 1.744479], [8.616992, 1.171027, 1.815255], [8.618643, 3.662441, 1.815255], [3.520868, 3.698556, 1.815255], [6.051698, 1.131611, 1.815255], [2.287667, 2.34322, 3.549598], [2.275986, 4.945088, 3.772865], [4.793484, 2.488598, 3.549598], [7.407034, -0.10159, 3.549598], [7.261656, 2.404228, 3.549598], [8.144241, 2.110032, 12.784675], [2.581862, 3.225805, 12.784675], [9.557649, 4.135192, 12.784675], [6.524449, 0.192605, 12.784675], [1.011396, 1.151319, 13.007942], [2.275986, 4.945088, 10.979556], [4.32593, 3.430202, 11.050332], [6.320052, 1.936674, 11.050332], [8.348638, 0.365964, 11.050332], [7.81358, 3.930795, 11.050332], [6.58921, 0.144246, 9.245645], [1.011396, 1.151319, 9.245645], [8.07948, 2.158392, 9.245645], [2.533503, 3.161043, 9.245645], [9.606008, 4.199954, 9.245645], [8.348638, 0.365964, 7.440958], [2.755221, 1.401616, 7.440958], [2.275986, 4.945088, 7.511733], [4.32593, 3.430202, 7.440958], [6.320052, 1.936674, 7.440958], [2.581862, 3.225805, 5.706615], [9.557649, 4.135192, 5.706615], [6.524449, 0.192605, 5.706615], [1.011396, 1.151319, 5.483348], [8.144241, 2.110032, 5.706615], [2.203297, -0.124952, 14.941692], [7.346026, 4.872399, 14.941692], [4.805165, -0.113271, 14.718425], [4.793484, 2.488598, 14.941692], [4.877854, 4.956769, 14.941692], [3.560283, 1.133261, 16.676035], [6.050047, -1.359803, 16.676035], [3.522518, 6.18997, 16.676035], [6.069755, 3.680498, 16.74681], [6.087813, 6.229386, 16.676035], [4.793315, 2.407773, 0.010568], [4.797029, 4.956939, 0.010568], [2.284122, -0.125122, 0.010568], [7.346196, 4.953224, 0.010568], [4.805165, -0.113271, 0.010568], [6.069755, 3.680498, 1.744479], [6.087813, 6.229386, 1.815255], [3.560283, 1.133261, 1.815255], [6.050047, -1.359803, 1.815255], [3.522518, 6.18997, 1.815255], [7.346026, 4.872399, 3.549598], [4.805165, -0.113271, 3.772865], [9.851844, 5.017777, 3.549598], [4.877854, 4.956769, 3.549598], [2.203297, -0.124952, 3.549598], [3.085882, -0.419147, 12.784675], [7.640221, 5.754985, 12.784675], [4.499289, 1.606012, 12.784675], [3.995269, 5.250964, 12.784675], [6.069755, 3.680498, 13.007942], [4.805165, -0.113271, 10.979556], [6.85511, -1.628158, 11.050332], [3.790872, 6.995033, 11.050332], [5.819459, 5.424323, 11.050332], [2.755221, 1.401616, 11.050332], [4.060031, 5.202605, 9.245645], [6.069755, 3.680498, 9.245645], [3.02112, -0.370788, 9.245645], [7.591862, 5.690223, 9.245645], [4.547648, 1.670774, 9.245645], [5.819459, 5.424323, 7.440958], [7.81358, 3.930795, 7.440958], [4.805165, -0.113271, 7.511733], [6.85511, -1.628158, 7.440958], [3.790872, 6.995033, 7.440958], [7.640221, 5.754985, 5.706615], [4.499289, 1.606012, 5.706615], [3.995269, 5.250964, 5.706615], [6.069755, 3.680498, 5.483348], [3.085882, -0.419147, 5.706615]]}}, {"cell": "Σ5(100) twist boundary with one Al", "site": "in place of one Cu, 0.0 Å from site 2, 12 neighbours at 2.63–2.64 Å and the next at 3.51", "energy_from_the_grain_eV": -0.127, "k_mesh": [4, 4, 2], "energy_eV": -657026.5823301224, "stress_GPa": [[1.633, 0.0, 0.0], [0.0, 1.633, -0.0], [0.0, -0.0, -0.027]], "total_site_moment_bohr_magnetons": 0.0, "start_made_by": "relaxation in the learned potential PET-OMat", "start_angstrom": {"symbols": ["Cu", "Cu", "Cu", "Cu", "Cu", "Cu", "Cu", "Cu", "Cu", "Cu", "Cu", "Cu", "Cu", "Cu", "Cu", "Cu", "Cu", "Cu", "Cu", "Cu", "Cu", "Al", "Cu", "Cu", "Cu", "Cu", "Cu", "Cu", "Cu", "Cu", "Cu", "Cu", "Cu", "Cu", "Cu", "Cu", "Cu", "Cu", "Cu", "Cu", "Cu", "Cu", "Cu", "Cu", "Cu", "Cu", "Cu", "Cu", "Cu", "Cu", "Cu", "Cu", "Cu", "Cu", "Cu", "Cu", "Cu", "Cu", "Cu", "Cu", "Cu", "Cu", "Cu", "Cu", "Cu", "Cu", "Cu", "Cu", "Cu", "Cu", "Cu", "Cu", "Cu", "Cu", "Cu", "Cu", "Cu", "Cu", "Cu", "Cu", "Cu", "Cu", "Cu", "Cu", "Cu", "Cu", "Cu", "Cu", "Cu", "Cu", "Cu", "Cu", "Cu", "Cu", "Cu", "Cu", "Cu", "Cu", "Cu", "Cu"], "cell": [[7.587539, -2.52918, 0.0], [2.52918, 7.587539, 0.0], [0.0, 0.0, 18.470154]], "positions": [[7.261993, 2.40724, 14.94386], [2.28884, 2.346308, 14.94386], [2.276703, 4.948557, 14.722447], [9.852105, 5.021627, 14.94386], [7.409218, -0.098438, 14.942798], [8.619062, 3.666461, 16.676048], [3.521883, 3.701473, 16.676048], [6.052019, 1.134874, 16.674353], [1.012113, 1.154788, 16.74673], [8.617158, 1.174198, 16.676048], [9.853801, 4.942733, 0.00642], [7.325215, -0.096197, 0.007844], [7.340886, 2.408937, 0.00642], [2.287144, 2.425201, 0.00642], [2.276703, 4.948557, 0.003821], [1.012113, 1.154788, 1.741107], [8.611141, 1.173297, 1.811152], [8.618162, 3.672478, 1.811152], [3.522783, 3.695456, 1.811152], [6.045753, 1.137444, 1.812257], [2.282715, 2.325796, 3.556456], [2.276703, 4.948557, 3.765812], [4.783362, 2.487417, 3.554857], [7.403101, -0.087282, 3.554857], [7.241481, 2.413365, 3.556456], [8.145611, 2.113692, 12.789451], [2.582388, 3.229926, 12.789451], [9.558557, 4.138008, 12.789451], [6.524445, 0.197743, 12.789768], [1.012113, 1.154788, 13.012432], [2.276703, 4.948557, 10.986004], [4.326504, 3.433313, 11.057838], [6.320539, 1.940899, 11.058245], [8.348998, 0.369576, 11.057838], [7.81444, 3.934621, 11.057838], [6.589154, 0.147417, 9.256174], [1.012113, 1.154788, 9.256265], [8.079375, 2.16138, 9.255929], [2.5347, 3.16369, 9.255929], [9.606245, 4.204245, 9.255929], [8.347987, 0.367767, 7.456213], [2.757389, 1.404898, 7.452896], [2.276703, 4.948557, 7.5273], [4.328313, 3.432303, 7.456213], [6.320583, 1.938691, 7.452896], [2.581673, 3.224392, 5.719803], [9.559272, 4.143542, 5.719803], [6.524499, 0.192998, 5.717442], [1.012113, 1.154788, 5.497164], [8.140077, 2.114407, 5.719803], [2.202547, -0.121166, 14.942798], [7.346427, 4.874401, 14.942798], [4.805882, -0.109802, 14.720931], [4.794518, 2.493533, 14.942798], [4.878952, 4.960694, 14.94386], [3.561206, 1.136334, 16.674353], [6.050559, -1.355938, 16.674353], [3.523787, 6.193737, 16.676048], [6.070472, 3.683967, 16.74673], [6.088926, 6.23306, 16.674353], [4.792277, 2.409531, 0.007844], [4.800059, 4.958998, 0.00642], [2.28655, -0.123407, 0.007844], [7.348668, 4.958404, 0.007844], [4.805882, -0.109802, 0.005645], [6.070472, 3.683967, 1.741107], [6.095192, 6.23049, 1.812257], [3.558636, 1.130068, 1.812257], [6.053129, -1.349673, 1.812257], [3.529804, 6.194637, 1.811152], [7.357583, 4.880518, 3.554857], [4.805882, -0.109802, 3.778273], [9.85823, 5.042138, 3.556456], [4.899464, 4.954569, 3.556456], [2.208663, -0.132323, 3.554857], [3.08732, -0.417348, 12.789768], [7.642608, 5.759175, 12.789768], [4.498337, 1.60876, 12.789768], [3.995334, 5.254242, 12.789451], [6.070472, 3.683967, 13.012432], [4.805882, -0.109802, 10.987492], [6.856584, -1.624459, 11.058245], [3.791947, 6.998359, 11.057838], [5.820406, 5.427035, 11.058245], [2.755181, 1.404854, 11.058245], [4.06157, 5.206554, 9.255929], [6.070472, 3.683967, 9.256265], [3.022611, -0.367021, 9.256174], [7.592282, 5.694466, 9.256174], [4.548663, 1.673469, 9.256174], [5.820362, 5.429244, 7.452896], [7.812632, 3.935632, 7.456213], [4.805882, -0.109802, 7.523594], [6.854376, -1.624503, 7.452896], [3.792958, 7.000167, 7.456213], [7.637863, 5.75912, 5.717442], [4.503082, 1.608815, 5.717442], [4.000868, 5.253528, 5.719803], [6.070472, 3.683967, 5.497164], [3.087266, -0.412603, 5.717442]]}, "relaxed_by_dft_angstrom": {"symbols": ["Cu", "Cu", "Cu", "Cu", "Cu", "Cu", "Cu", "Cu", "Cu", "Cu", "Cu", "Cu", "Cu", "Cu", "Cu", "Cu", "Cu", "Cu", "Cu", "Cu", "Cu", "Al", "Cu", "Cu", "Cu", "Cu", "Cu", "Cu", "Cu", "Cu", "Cu", "Cu", "Cu", "Cu", "Cu", "Cu", "Cu", "Cu", "Cu", "Cu", "Cu", "Cu", "Cu", "Cu", "Cu", "Cu", "Cu", "Cu", "Cu", "Cu", "Cu", "Cu", "Cu", "Cu", "Cu", "Cu", "Cu", "Cu", "Cu", "Cu", "Cu", "Cu", "Cu", "Cu", "Cu", "Cu", "Cu", "Cu", "Cu", "Cu", "Cu", "Cu", "Cu", "Cu", "Cu", "Cu", "Cu", "Cu", "Cu", "Cu", "Cu", "Cu", "Cu", "Cu", "Cu", "Cu", "Cu", "Cu", "Cu", "Cu", "Cu", "Cu", "Cu", "Cu", "Cu", "Cu", "Cu", "Cu", "Cu", "Cu"], "cell": [[7.587539, -2.52918, 0.0], [2.52918, 7.587539, 0.0], [0.0, 0.0, 18.470154]], "positions": [[7.262783, 2.408121, 14.944], [2.287959, 2.347098, 14.944], [2.276703, 4.948557, 14.724311], [9.852985, 5.020836, 14.944], [7.408172, -0.097851, 14.943441], [8.618616, 3.666785, 16.676357], [3.522328, 3.701149, 16.676357], [6.050134, 1.137452, 16.673747], [1.012113, 1.154788, 16.749361], [8.616834, 1.173752, 16.676357], [9.852994, 4.942875, 0.00706], [7.322552, -0.09314, 0.006916], [7.340744, 2.408129, 0.00706], [2.287951, 2.425059, 0.00706], [2.276703, 4.948557, 0.00492], [1.012113, 1.154788, 1.737091], [8.60773, 1.17072, 1.806734], [8.615585, 3.675889, 1.806734], [3.52536, 3.692045, 1.806734], [6.042915, 1.140774, 1.814388], [2.280647, 2.322013, 3.555949], [2.276703, 4.948557, 3.747477], [4.778973, 2.490235, 3.557131], [7.405919, -0.082893, 3.557131], [7.237698, 2.415433, 3.555949], [8.14548, 2.113969, 12.789481], [2.582112, 3.229796, 12.789481], [9.558833, 4.138139, 12.789481], [6.525591, 0.196429, 12.789411], [1.012113, 1.154788, 13.010468], [2.276703, 4.948557, 10.982032], [4.326273, 3.435277, 11.05811], [6.319489, 1.939445, 11.057646], [8.350962, 0.369807, 11.05811], [7.814672, 3.932658, 11.05811], [6.592002, 0.147299, 9.257107], [1.012113, 1.154788, 9.256076], [8.07809, 2.159262, 9.256026], [2.536818, 3.162405, 9.256026], [9.604127, 4.205529, 9.256026], [8.350676, 0.367672, 7.456562], [2.760118, 1.405362, 7.454087], [2.276703, 4.948557, 7.528953], [4.328408, 3.434991, 7.456562], [6.321046, 1.935962, 7.454087], [2.585482, 3.224815, 5.718486], [9.555463, 4.143119, 5.718486], [6.524484, 0.187064, 5.719858], [1.012113, 1.154788, 5.500927], [8.1405, 2.110598, 5.718486], [2.203593, -0.121754, 14.943441], [7.347014, 4.875447, 14.943441], [4.805882, -0.109802, 14.722722], [4.793931, 2.492487, 14.943441], [4.878162, 4.959814, 14.944], [3.558628, 1.13445, 16.673747], [6.053137, -1.354054, 16.673747], [3.524111, 6.194183, 16.676357], [6.070472, 3.683967, 16.749361], [6.090811, 6.230482, 16.673747], [4.78922, 2.406868, 0.006916], [4.800201, 4.959805, 0.00706], [2.289213, -0.126465, 0.006916], [7.351725, 4.961067, 0.006916], [4.805882, -0.109802, 0.006039], [6.070472, 3.683967, 1.737091], [6.098029, 6.227161, 1.814388], [3.555307, 1.127231, 1.814388], [6.056458, -1.346835, 1.814388], [3.533215, 6.197214, 1.806734], [7.361972, 4.8777, 3.557131], [4.805882, -0.109802, 3.778344], [9.860298, 5.045921, 3.555949], [4.903247, 4.952502, 3.555949], [2.205845, -0.136712, 3.557131], [3.086173, -0.416034, 12.789411], [7.641294, 5.758028, 12.789411], [4.499651, 1.609907, 12.789411], [3.995464, 5.253966, 12.789481], [6.070472, 3.683967, 13.010468], [4.805882, -0.109802, 10.984708], [6.85513, -1.623409, 11.057646], [3.789983, 6.998127, 11.05811], [5.821456, 5.428489, 11.057646], [2.756635, 1.403804, 11.057646], [4.062855, 5.208672, 9.256026], [6.070472, 3.683967, 9.256076], [3.019763, -0.366904, 9.257107], [7.592164, 5.691617, 9.257107], [4.548781, 1.676317, 9.257107], [5.819899, 5.431972, 7.454087], [7.812537, 3.932944, 7.456562], [4.805882, -0.109802, 7.530599], [6.851647, -1.624966, 7.454087], [3.790269, 7.000262, 7.456562], [7.631928, 5.759135, 5.719858], [4.509017, 1.608799, 5.719858], [4.000445, 5.257336, 5.718486], [6.070472, 3.683967, 5.500927], [3.087281, -0.406668, 5.719858]]}}, {"cell": "Σ5(100) twist boundary with one Al", "site": "in place of one Cu, 0.0 Å from site 3, with like sites only 2.49 Å apart, 12 neighbours at 2.49–2.64 Å and the next at 3.52", "energy_from_the_grain_eV": -0.069, "k_mesh": [4, 4, 2], "energy_eV": -657026.523950579, "stress_GPa": [[1.648, -0.013, 0.0445], [-0.013, 1.6561, 0.0019], [0.0445, 0.0019, -0.0692]], "total_site_moment_bohr_magnetons": 0.0, "start_made_by": "relaxation in the learned potential PET-OMat", "start_angstrom": {"symbols": ["Cu", "Cu", "Cu", "Cu", "Cu", "Cu", "Cu", "Cu", "Cu", "Cu", "Cu", "Cu", "Cu", "Cu", "Cu", "Cu", "Cu", "Cu", "Cu", "Cu", "Cu", "Cu", "Cu", "Cu", "Cu", "Cu", "Cu", "Cu", "Cu", "Cu", "Cu", "Cu", "Cu", "Cu", "Cu", "Cu", "Cu", "Cu", "Cu", "Cu", "Cu", "Cu", "Cu", "Cu", "Cu", "Cu", "Cu", "Cu", "Cu", "Cu", "Cu", "Cu", "Cu", "Cu", "Cu", "Al", "Cu", "Cu", "Cu", "Cu", "Cu", "Cu", "Cu", "Cu", "Cu", "Cu", "Cu", "Cu", "Cu", "Cu", "Cu", "Cu", "Cu", "Cu", "Cu", "Cu", "Cu", "Cu", "Cu", "Cu", "Cu", "Cu", "Cu", "Cu", "Cu", "Cu", "Cu", "Cu", "Cu", "Cu", "Cu", "Cu", "Cu", "Cu", "Cu", "Cu", "Cu", "Cu", "Cu", "Cu"], "cell": [[7.587539, -2.52918, 0.0], [2.52918, 7.587539, 0.0], [0.0, 0.0, 18.470154]], "positions": [[7.270854, 2.410125, 14.94084], [2.280494, 2.356305, 14.935649], [2.279631, 4.956281, 14.717083], [9.833095, 5.030342, 14.936809], [7.404983, -0.092094, 14.939298], [8.615842, 3.671148, 16.682132], [3.524711, 3.712061, 16.679693], [6.064926, 1.135612, 16.681639], [0.996977, 1.161153, 16.750244], [8.619034, 1.183873, 16.682553], [9.844592, 4.945096, 0.02256], [7.3254, -0.095713, 0.024601], [7.346861, 2.409904, 0.024297], [2.284641, 2.434528, 0.025289], [2.276298, 4.955861, 0.02215], [1.00698, 1.158071, 1.756765], [8.617411, 1.17992, 1.830107], [8.618464, 3.668348, 1.828459], [3.521574, 3.707473, 1.827487], [6.054676, 1.13548, 1.82913], [2.287093, 2.350803, 3.556718], [2.275692, 4.949919, 3.784333], [4.792749, 2.495557, 3.559703], [7.407853, -0.096915, 3.559968], [7.260126, 2.409376, 3.562514], [8.149557, 2.109022, 12.78414], [2.587639, 3.22899, 12.778402], [9.563845, 4.135922, 12.782152], [6.527275, 0.193407, 12.78032], [1.010718, 1.156706, 13.00497], [2.279534, 4.947059, 10.977886], [4.330725, 3.431997, 11.048394], [6.324784, 1.938242, 11.049525], [8.352023, 0.367232, 11.050236], [7.81861, 3.93142, 11.05037], [6.592215, 0.146054, 9.248059], [1.013973, 1.152548, 9.248261], [8.082556, 2.159497, 9.247939], [2.53651, 3.161756, 9.248137], [9.608763, 4.201929, 9.247838], [8.351351, 0.366995, 7.446477], [2.757609, 1.401742, 7.445733], [2.278336, 4.946314, 7.517701], [4.328022, 3.430614, 7.446173], [6.321901, 1.938492, 7.445472], [2.583019, 3.226161, 5.714265], [9.559708, 4.137304, 5.71451], [6.526066, 0.19481, 5.714292], [1.013785, 1.154118, 5.490658], [8.146955, 2.111007, 5.714812], [2.183452, -0.126538, 14.930648], [7.337566, 4.871351, 14.939669], [4.80798, -0.116828, 14.709887], [4.801807, 2.498032, 14.932794], [4.874835, 4.959541, 14.938383], [3.559202, 1.133003, 16.669466], [6.042493, -1.358529, 16.682132], [3.511728, 6.197837, 16.680509], [6.074867, 3.682662, 16.752826], [6.077719, 6.220974, 16.679996], [4.799559, 2.415108, 0.026822], [4.795195, 4.960271, 0.022781], [2.274803, -0.122963, 0.024789], [7.342823, 4.954907, 0.023952], [4.805774, -0.112375, 0.023097], [6.071644, 3.686617, 1.76009], [6.085438, 6.232842, 1.827499], [3.561019, 1.138495, 1.830489], [6.04746, -1.356101, 1.830113], [3.519535, 6.196254, 1.830137], [7.34672, 4.87687, 3.561372], [4.80569, -0.108848, 3.782331], [9.851988, 5.022966, 3.561251], [4.878263, 4.964078, 3.560903], [2.2038, -0.116727, 3.558075], [3.089067, -0.419541, 12.781028], [7.645496, 5.754351, 12.783632], [4.503466, 1.607184, 12.777647], [4.000001, 5.250702, 12.780788], [6.076043, 3.682606, 13.001725], [4.808007, -0.113123, 10.979074], [6.857803, -1.627314, 11.048906], [3.794483, 6.996654, 11.050998], [5.824207, 5.425376, 11.048555], [2.757557, 1.402817, 11.049961], [4.063305, 5.204343, 9.248053], [6.073668, 3.681628, 9.247544], [3.023534, -0.369307, 9.248172], [7.595029, 5.691587, 9.247315], [4.550661, 1.672015, 9.248931], [5.821802, 5.425296, 7.446425], [7.816255, 3.931887, 7.44571], [4.806757, -0.111025, 7.516756], [6.857965, -1.626151, 7.445648], [3.79312, 6.996477, 7.445531], [7.642433, 5.757977, 5.715507], [4.500148, 1.606764, 5.712616], [3.995261, 5.250096, 5.715868], [6.071405, 3.68392, 5.492702], [3.086582, -0.42043, 5.712094]]}, "relaxed_by_dft_angstrom": {"symbols": ["Cu", "Cu", "Cu", "Cu", "Cu", "Cu", "Cu", "Cu", "Cu", "Cu", "Cu", "Cu", "Cu", "Cu", "Cu", "Cu", "Cu", "Cu", "Cu", "Cu", "Cu", "Cu", "Cu", "Cu", "Cu", "Cu", "Cu", "Cu", "Cu", "Cu", "Cu", "Cu", "Cu", "Cu", "Cu", "Cu", "Cu", "Cu", "Cu", "Cu", "Cu", "Cu", "Cu", "Cu", "Cu", "Cu", "Cu", "Cu", "Cu", "Cu", "Cu", "Cu", "Cu", "Cu", "Cu", "Al", "Cu", "Cu", "Cu", "Cu", "Cu", "Cu", "Cu", "Cu", "Cu", "Cu", "Cu", "Cu", "Cu", "Cu", "Cu", "Cu", "Cu", "Cu", "Cu", "Cu", "Cu", "Cu", "Cu", "Cu", "Cu", "Cu", "Cu", "Cu", "Cu", "Cu", "Cu", "Cu", "Cu", "Cu", "Cu", "Cu", "Cu", "Cu", "Cu", "Cu", "Cu", "Cu", "Cu", "Cu"], "cell": [[7.587539, -2.52918, 0.0], [2.52918, 7.587539, 0.0], [0.0, 0.0, 18.470154]], "positions": [[7.270157, 2.407237, 14.938433], [2.271168, 2.363102, 14.933967], [2.280688, 4.958121, 14.717866], [9.830812, 5.029525, 14.936797], [7.398521, -0.096155, 14.94153], [8.614064, 3.669385, 16.680667], [3.526887, 3.717389, 16.678909], [6.067897, 1.136413, 16.682746], [0.991414, 1.162165, 16.755433], [8.619563, 1.180423, 16.681583], [9.841264, 4.944592, 0.02302], [7.324218, -0.093009, 0.025742], [7.348448, 2.406475, 0.024432], [2.284632, 2.438669, 0.027444], [2.276822, 4.956146, 0.022139], [1.006074, 1.158682, 1.754291], [8.619861, 1.179286, 1.832247], [8.615969, 3.667929, 1.830387], [3.524994, 3.706751, 1.826823], [6.054356, 1.135796, 1.82983], [2.287414, 2.35075, 3.557189], [2.27755, 4.950473, 3.78371], [4.793893, 2.492371, 3.559627], [7.407568, -0.096644, 3.560806], [7.262701, 2.40818, 3.563969], [8.150721, 2.111879, 12.782156], [2.590198, 3.229946, 12.777971], [9.567835, 4.136777, 12.780948], [6.527344, 0.195775, 12.782094], [1.009335, 1.158236, 13.003958], [2.280546, 4.947129, 10.972673], [4.330521, 3.434301, 11.044936], [6.323952, 1.93687, 11.045495], [8.35366, 0.368811, 11.050111], [7.820747, 3.930282, 11.04818], [6.594023, 0.14678, 9.246922], [1.014577, 1.153005, 9.248476], [8.081653, 2.157349, 9.247005], [2.538136, 3.160388, 9.247555], [9.608334, 4.203239, 9.247208], [8.353379, 0.366841, 7.445931], [2.758234, 1.401139, 7.444515], [2.278725, 4.946207, 7.520601], [4.327893, 3.431907, 7.44783], [6.321325, 1.937037, 7.446788], [2.585111, 3.226498, 5.713691], [9.561297, 4.137171, 5.716204], [6.527046, 0.193339, 5.714921], [1.01439, 1.153865, 5.491092], [8.14688, 2.111572, 5.716549], [2.180385, -0.124704, 14.928814], [7.334989, 4.870728, 14.940235], [4.806642, -0.119178, 14.710816], [4.800727, 2.501071, 14.927844], [4.874074, 4.962692, 14.937332], [3.55656, 1.13508, 16.671701], [6.040689, -1.35617, 16.682471], [3.513006, 6.201592, 16.67949], [6.072013, 3.679725, 16.755217], [6.075939, 6.214654, 16.68269], [4.799966, 2.414916, 0.029086], [4.793826, 4.961321, 0.023569], [2.272813, -0.12595, 0.026641], [7.343702, 4.953599, 0.023367], [4.80622, -0.115238, 0.026152], [6.072997, 3.684017, 1.759279], [6.083735, 6.228904, 1.826524], [3.558762, 1.136701, 1.829457], [6.047162, -1.356498, 1.832154], [3.517016, 6.198157, 1.831191], [7.343328, 4.877325, 3.563074], [4.805638, -0.111302, 3.780487], [9.849663, 5.023449, 3.563352], [4.875781, 4.962048, 3.562025], [2.202966, -0.11835, 3.557561], [3.089119, -0.418132, 12.780795], [7.646623, 5.752985, 12.784874], [4.506611, 1.609176, 12.774753], [4.002914, 5.250953, 12.778787], [6.07694, 3.681887, 12.996946], [4.809376, -0.113516, 10.975818], [6.857706, -1.624641, 11.049326], [3.793695, 6.995834, 11.048618], [5.827338, 5.426931, 11.046241], [2.758486, 1.401442, 11.049484], [4.065636, 5.206598, 9.246112], [6.074149, 3.681896, 9.246614], [3.023135, -0.370363, 9.247726], [7.598302, 5.690245, 9.247175], [4.548381, 1.672613, 9.24818], [5.824513, 5.427029, 7.446874], [7.817146, 3.930488, 7.447139], [4.807313, -0.111507, 7.519714], [6.858333, -1.625302, 7.446011], [3.792951, 6.997038, 7.446331], [7.642683, 5.75616, 5.716858], [4.502841, 1.607435, 5.713968], [3.998181, 5.251295, 5.718358], [6.070734, 3.682251, 5.495822], [3.087343, -0.418241, 5.711494]]}}, {"cell": "Σ5(100) twist boundary with one Al", "site": "in place of one Cu, 0.1 Å from site 1, with like sites only 2.35 Å apart, 10 neighbours at 2.38–2.67 Å and the next at 3.06", "energy_from_the_grain_eV": -0.027, "k_mesh": [4, 4, 2], "energy_eV": -657026.4819683614, "stress_GPa": [[1.606, -0.0299, 0.0702], [-0.0299, 1.6296, -0.1781], [0.0702, -0.1781, -0.0214]], "total_site_moment_bohr_magnetons": 0.0, "start_made_by": "relaxation in the learned potential PET-OMat", "start_angstrom": {"symbols": ["Cu", "Cu", "Cu", "Cu", "Cu", "Cu", "Cu", "Cu", "Cu", "Cu", "Cu", "Cu", "Cu", "Cu", "Cu", "Cu", "Cu", "Cu", "Cu", "Cu", "Cu", "Cu", "Cu", "Cu", "Cu", "Cu", "Cu", "Cu", "Cu", "Cu", "Cu", "Cu", "Cu", "Cu", "Cu", "Cu", "Cu", "Cu", "Cu", "Cu", "Cu", "Cu", "Cu", "Cu", "Cu", "Cu", "Cu", "Cu", "Cu", "Cu", "Cu", "Cu", "Cu", "Al", "Cu", "Cu", "Cu", "Cu", "Cu", "Cu", "Cu", "Cu", "Cu", "Cu", "Cu", "Cu", "Cu", "Cu", "Cu", "Cu", "Cu", "Cu", "Cu", "Cu", "Cu", "Cu", "Cu", "Cu", "Cu", "Cu", "Cu", "Cu", "Cu", "Cu", "Cu", "Cu", "Cu", "Cu", "Cu", "Cu", "Cu", "Cu", "Cu", "Cu", "Cu", "Cu", "Cu", "Cu", "Cu", "Cu"], "cell": [[7.587539, -2.52918, 0.0], [2.52918, 7.587539, 0.0], [0.0, 0.0, 18.470154]], "positions": [[7.283086, 2.453824, 14.955613], [2.234408, 2.404348, 14.966737], [2.291445, 4.975762, 14.725939], [9.84275, 5.05925, 14.934485], [7.384187, -0.057223, 14.946127], [8.625674, 3.708487, 16.692809], [3.512693, 3.759629, 16.67774], [6.03871, 1.178148, 16.678561], [0.99005, 1.196916, 16.764393], [8.599354, 1.217716, 16.70113], [9.845677, 4.982144, 0.026824], [7.312659, -0.054517, 0.026872], [7.332784, 2.453741, 0.022332], [2.277583, 2.474456, 0.02411], [2.273398, 4.995431, 0.024509], [0.998972, 1.195589, 1.756854], [8.607815, 1.219156, 1.81887], [8.615578, 3.708584, 1.826736], [3.517436, 3.746757, 1.825699], [6.042803, 1.180062, 1.831769], [2.272022, 2.389016, 3.542448], [2.279305, 4.967083, 3.779208], [4.777378, 2.534196, 3.573039], [7.405804, -0.048503, 3.562547], [7.260187, 2.456767, 3.553078], [8.160464, 2.05011, 12.803625], [2.602848, 3.172775, 12.780198], [9.566838, 4.10034, 12.793319], [6.532539, 0.135839, 12.766591], [1.013793, 1.136841, 13.005934], [2.278114, 4.902265, 10.980377], [4.335223, 3.3853, 11.034485], [6.338324, 1.893904, 11.046693], [8.361179, 0.324667, 11.045327], [7.826593, 3.887541, 11.054643], [6.596577, 0.102879, 9.246475], [1.02022, 1.108205, 9.244209], [8.088395, 2.118322, 9.244797], [2.541256, 3.117497, 9.245339], [9.614477, 4.157013, 9.245661], [8.357283, 0.327443, 7.446094], [2.764708, 1.358616, 7.438991], [2.278195, 4.905609, 7.512836], [4.335927, 3.387297, 7.450636], [6.329578, 1.897496, 7.441116], [2.59562, 3.189348, 5.716121], [9.569045, 4.100536, 5.706809], [6.526117, 0.143166, 5.724593], [1.021362, 1.138348, 5.490329], [8.148295, 2.058515, 5.694317], [2.19918, -0.049587, 14.952727], [7.350681, 4.912345, 14.959318], [4.797637, -0.100381, 14.720877], [4.758964, 2.557044, 14.900715], [4.904051, 5.057698, 14.929744], [3.546217, 1.19033, 16.68809], [6.045137, -1.319333, 16.690381], [3.524406, 6.247064, 16.683453], [6.062057, 3.731218, 16.748578], [6.086478, 6.286914, 16.699241], [4.785675, 2.458433, 0.023746], [4.791544, 5.007373, 0.020886], [2.274776, -0.073601, 0.026195], [7.341192, 4.998055, 0.024233], [4.799004, -0.062644, 0.024209], [6.057941, 3.725263, 1.754998], [6.080513, 6.277198, 1.819658], [3.555373, 1.18207, 1.824271], [6.0454, -1.313488, 1.826753], [3.516164, 6.237279, 1.832594], [7.331552, 4.916519, 3.543873], [4.807728, -0.089464, 3.777267], [9.837103, 5.06233, 3.5726], [4.878002, 5.010633, 3.562957], [2.203405, -0.071701, 3.553591], [3.079561, -0.479971, 12.805684], [7.648316, 5.718408, 12.779566], [4.517504, 1.55719, 12.765352], [3.99471, 5.191767, 12.766947], [6.09078, 3.660812, 12.996715], [4.806534, -0.161543, 10.975589], [6.864564, -1.673385, 11.043283], [3.795958, 6.951739, 11.054076], [5.827397, 5.384108, 11.043726], [2.759696, 1.349542, 11.049393], [4.06491, 5.16278, 9.244758], [6.082349, 3.638491, 9.245748], [3.025262, -0.413454, 9.245645], [7.601043, 5.646202, 9.243912], [4.55639, 1.626093, 9.247422], [5.828175, 5.385962, 7.44649], [7.823077, 3.887227, 7.437306], [4.806751, -0.152591, 7.514876], [6.864024, -1.670241, 7.447854], [3.799434, 6.957292, 7.438551], [7.651791, 5.719167, 5.716324], [4.511739, 1.571358, 5.708181], [3.997934, 5.201189, 5.725299], [6.07909, 3.666218, 5.491219], [3.089956, -0.469127, 5.695107]]}, "relaxed_by_dft_angstrom": {"symbols": ["Cu", "Cu", "Cu", "Cu", "Cu", "Cu", "Cu", "Cu", "Cu", "Cu", "Cu", "Cu", "Cu", "Cu", "Cu", "Cu", "Cu", "Cu", "Cu", "Cu", "Cu", "Cu", "Cu", "Cu", "Cu", "Cu", "Cu", "Cu", "Cu", "Cu", "Cu", "Cu", "Cu", "Cu", "Cu", "Cu", "Cu", "Cu", "Cu", "Cu", "Cu", "Cu", "Cu", "Cu", "Cu", "Cu", "Cu", "Cu", "Cu", "Cu", "Cu", "Cu", "Cu", "Al", "Cu", "Cu", "Cu", "Cu", "Cu", "Cu", "Cu", "Cu", "Cu", "Cu", "Cu", "Cu", "Cu", "Cu", "Cu", "Cu", "Cu", "Cu", "Cu", "Cu", "Cu", "Cu", "Cu", "Cu", "Cu", "Cu", "Cu", "Cu", "Cu", "Cu", "Cu", "Cu", "Cu", "Cu", "Cu", "Cu", "Cu", "Cu", "Cu", "Cu", "Cu", "Cu", "Cu", "Cu", "Cu", "Cu"], "cell": [[7.587539, -2.52918, 0.0], [2.52918, 7.587539, 0.0], [0.0, 0.0, 18.470154]], "positions": [[7.285764, 2.453191, 14.952917], [2.218423, 2.411163, 14.974234], [2.293671, 4.975557, 14.729019], [9.844731, 5.057826, 14.936089], [7.37381, -0.056638, 14.949441], [8.623007, 3.70743, 16.692209], [3.510359, 3.765088, 16.680456], [6.035907, 1.180951, 16.679776], [0.986681, 1.197839, 16.770861], [8.594403, 1.218301, 16.705262], [9.842594, 4.980373, 0.028303], [7.309128, -0.053591, 0.028124], [7.331222, 2.451598, 0.02198], [2.278215, 2.477105, 0.023662], [2.273308, 4.99691, 0.025091], [0.998593, 1.195992, 1.754638], [8.60798, 1.216337, 1.818827], [8.614086, 3.705191, 1.827541], [3.519163, 3.746916, 1.824799], [6.041255, 1.179658, 1.831388], [2.272733, 2.388052, 3.543419], [2.278573, 4.96703, 3.77772], [4.778039, 2.530599, 3.571442], [7.404139, -0.05106, 3.562799], [7.26063, 2.453289, 3.552455], [8.16977, 2.047034, 12.80281], [2.613996, 3.164322, 12.785675], [9.570021, 4.099198, 12.794401], [6.535923, 0.13757, 12.765735], [1.011983, 1.136496, 13.006081], [2.281579, 4.898678, 10.9771], [4.336303, 3.383741, 11.029948], [6.34287, 1.892064, 11.042538], [8.366346, 0.3243, 11.045337], [7.830431, 3.886358, 11.055769], [6.600422, 0.104803, 9.245329], [1.020221, 1.106773, 9.244337], [8.08909, 2.118557, 9.243898], [2.542315, 3.114082, 9.244175], [9.613659, 4.158295, 9.245978], [8.358349, 0.329414, 7.445732], [2.764641, 1.357659, 7.439314], [2.278766, 4.906521, 7.515588], [4.334694, 3.38979, 7.452316], [6.327917, 1.898971, 7.442223], [2.594361, 3.190562, 5.716833], [9.569924, 4.103456, 5.708562], [6.526336, 0.146799, 5.725376], [1.020168, 1.137919, 5.490903], [8.146562, 2.06396, 5.696521], [2.20475, -0.04009, 14.956553], [7.348962, 4.911986, 14.95726], [4.79327, -0.098355, 14.724151], [4.747393, 2.562057, 14.894834], [4.906669, 5.07037, 14.930217], [3.541297, 1.19273, 16.692683], [6.043501, -1.318709, 16.690102], [3.524595, 6.25059, 16.682867], [6.06146, 3.733125, 16.750172], [6.088017, 6.288819, 16.700813], [4.783032, 2.458619, 0.021482], [4.791604, 5.009789, 0.019371], [2.274249, -0.074756, 0.027134], [7.343047, 4.996885, 0.023402], [4.797982, -0.062582, 0.024586], [6.058425, 3.723984, 1.752125], [6.081748, 6.27395, 1.819464], [3.552868, 1.181001, 1.822765], [6.045478, -1.315845, 1.827967], [3.516796, 6.238416, 1.832463], [7.332114, 4.913304, 3.545698], [4.806661, -0.090467, 3.775966], [9.839174, 5.058142, 3.57094], [4.877512, 5.007977, 3.562158], [2.206016, -0.073422, 3.552783], [3.077638, -0.483188, 12.807564], [7.650358, 5.720869, 12.780766], [4.525427, 1.549375, 12.751043], [3.99767, 5.184432, 12.766279], [6.094972, 3.657631, 12.989151], [4.807474, -0.165174, 10.969103], [6.864799, -1.671211, 11.042922], [3.794179, 6.948507, 11.055353], [5.829311, 5.383455, 11.043232], [2.760117, 1.344977, 11.048235], [4.066422, 5.16395, 9.243917], [6.083879, 3.639586, 9.245528], [3.022734, -0.415774, 9.244733], [7.603263, 5.644389, 9.243219], [4.555775, 1.625845, 9.247325], [5.828978, 5.387258, 7.445677], [7.82348, 3.88887, 7.437123], [4.807403, -0.152361, 7.518191], [6.863918, -1.66743, 7.448372], [3.797196, 6.956718, 7.438903], [7.65176, 5.721569, 5.715429], [4.511425, 1.574217, 5.709376], [3.998407, 5.202952, 5.724284], [6.07686, 3.665482, 5.492073], [3.088731, -0.465398, 5.697241]]}}], "run_times": ["r²SCAN equation of state in the DFT code (1 atoms): 16 s on 16 vCPUs (Intel Xeon).", "vibrations with the learned potential PET-OMat (108 atoms): 66 s on 16 vCPUs (Intel Xeon).", "search for sites, and vibrations, with the learned potential PET-OMat, 4 runs (88 to 108 atoms): 101 to 276 s each on 16 vCPUs (AMD EPYC, Intel Xeon).", "r²SCAN relaxation, 15 runs (88 to 108 atoms): 35 to 1,037 s each on 16 vCPUs (AMD EPYC, Intel Xeon).", "search for the boundary's structure with the learned potential PET-OMat, 3 runs (88 to 100 atoms): 44 to 54 s each on 16 vCPUs (Intel Xeon)."]}